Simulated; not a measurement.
{"series": "Added H atoms in amorphous In–Ga–Zn oxides with In:Ga = 1:3", "what_changes": "Zn's share of the cations, and the rate of cooling where the members' names differ in it", "about": "These values are gathered from the members' own records, and the series may have further members that aren't given here. A pair of members is compared in the methods that have both. The methods disagree on it if two put it in opposite orders, each by more than any stated margin, and it's otherwise too close to tell if one is within that margin. Signs are counted likewise. A percentage is null where the mean size is within the margin. Agreement between methods doesn't show that they're right.", "quantities": [{"quantity": "the share of sites that aren't at charge +1 with the Fermi level at the conduction edge, before any hop, in %", "methods_and_checks": ["Plane-wave PAW DFT, in periodic amorphous cells of about 72 metal atoms that a learned potential quenched and r²SCAN relaxed. r²SCAN found the structures, and the hybrids are single points there. DD-PBE0 has 1/ε∞ of exact exchange, and HISS is a double range-separated hybrid. \"HSE06, relaxed\" is no single point, but has each structure converged again in HSE06. At each charge DFT relaxed starting structures about the site, and for a full shell that stayed there a learned potential proposed more. The lowest form at the site was taken, which needn't be the lowest in the cell. Where hops were searched, it then settled, step by step, into any lower minimum that it reaches with its electrons kept, either over less than 0.2 eV or, if that minimum is no hop away, by a way no higher than its lowest hop. Values are for the settled form unless they say otherwise. H was searched throughout one sphere, of radius 3.5 Å about an O, so its forms lie at different places. At +1 it's a hydroxyl. At −1 it was searched as H⁻ on metal, and separately as a hydroxyl beside two electrons that metals trap within 4.2 Å of the H, and a level takes the lower of those in each method unless it says otherwise. That second search mostly began by drawing two metals together as the O between them made way. It had no learned potential, hops or settling, so how fast its form arises is unknown, and charge 0 wasn't started from it. A formation energy has the Fermi level at the conduction edge, counts O from ½O₂ and H from ½H₂ at rest, and has Kumagai and Oba's correction for a charge's images. A level (q/q′) is the Fermi level at which those charges tie. Levels are counted from the same method's conduction edge in the perfect cell, with its atoms at rest, so a negative one is in the gap and a positive one in the band. A site that traps nothing in r²SCAN counts as a donor in the hybrids too, in which no search was made. From each method's conduction edge, 29 levels lay on average 0.57 eV higher in r²SCAN than in the RPA with G₀W₀'s edge, and 0.40 higher in HSE06 (19 and 14% of G₀W₀'s gap). DD-PBE0's and HISS's differed from the RPA's by 2 and 5% of it (root mean squares), though their gaps are 17% wider. In a larger sample r²SCAN's offset from the RPA was about 60% greater in Ga₂O₃ than in In-rich films, and HSE06's 35% (from seven and eight levels), so both probably understate a fall in levels with Ga. Shallow forms may ionise in a larger cell, and are commonest in films with little Ga. We found no measured thermodynamic level or formation energy of this defect in an amorphous film, so those and their trends with composition are unchecked. r²SCAN and HSE06 make H a shallow donor in crystalline ZnO, In₂O₃ and β-Ga₂O₃, as H or muonium is observed to be, while DD-PBE0 and HISS put its (+1/−1) level 0.3 eV under β-Ga₂O₃'s conduction edge. In dense amorphous InGaZnO₄ each method makes the lowest H⁺ stabler than the lowest H⁻ up to the conduction edge, in all eight cells, and in HSE06 no neutral atom was stable at any of 58 sites, as measured carriers and muons imply. A hydroxyl beside two trapped electrons, which was searched after that check, is stabler than the cell's lowest H⁺ at the edge in one of them in DD-PBE0 and HISS, and in none in r²SCAN or HSE06. With no bar set, H⁻'s filled level there (at the 50 or so sites where it stood out from the valence band) was on average 27% shallower in HSE06 than a measured state that grows with H but may be OH's, and 3 to 6% deeper in HISS and DD-PBE0. Five of hydrogen's harmonic wavenumbers in crystalline ZnO and In₂O₃ were 5.3% from measured ones in r²SCAN (root mean square, with the stretches' anharmonicity taken out), which just misses our bar of 5%. HSE06's gap of amorphous InGaZnO₄ is 21% under measured ones, and DD-PBE0's and HISS's are 8 to 9% over."], "members": [{"member": "In:Ga:Zn = 1:3:2, cooled at 10 K/ps", "note": "Of 32 sites.", "r²SCAN": 0.0, "HSE06": 0.0, "DD-PBE0": 66.0, "HISS": 25.0}, {"member": "In:Ga:Zn = 1:3:6, cooled at 10 K/ps", "note": "Of 32 sites.", "r²SCAN": 0.0, "HSE06": 3.0, "DD-PBE0": 50.0, "HISS": 34.0}], "agreement": {"margin": 12.0, "all methods": {"on_each_member's_sign": {"agree": 0, "disagree": 0, "too_close_to_tell": 2}, "on_each_pair's_order": {"agree": 0, "disagree": 0, "too_close_to_tell": 1}}, "HSE06 against r²SCAN": {"on_each_member's_sign": {"agree": 0, "disagree": 0, "too_close_to_tell": 2}, "on_each_pair's_order": {"agree": 0, "disagree": 0, "too_close_to_tell": 1}, "mean_difference": 1.5, "mean_absolute_difference_as_percent_of_the_mean_size": null, "mean_absolute_difference_in_changes_between_members_as_percent_of_their_mean_size": null}, "DD-PBE0 against r²SCAN": {"on_each_member's_sign": {"agree": 0, "disagree": 0, "too_close_to_tell": 2}, "on_each_pair's_order": {"agree": 0, "disagree": 0, "too_close_to_tell": 1}, "mean_difference": 58.0, "mean_absolute_difference_as_percent_of_the_mean_size": null, "mean_absolute_difference_in_changes_between_members_as_percent_of_their_mean_size": null}, "HISS against r²SCAN": {"on_each_member's_sign": {"agree": 0, "disagree": 0, "too_close_to_tell": 2}, "on_each_pair's_order": {"agree": 0, "disagree": 0, "too_close_to_tell": 1}, "mean_difference": 29.5, "mean_absolute_difference_as_percent_of_the_mean_size": null, "mean_absolute_difference_in_changes_between_members_as_percent_of_their_mean_size": null}}}, {"quantity": "the mean over sites of the level (+1/−1) from the conduction edge, in eV", "methods_and_checks": ["Plane-wave PAW DFT, in periodic amorphous cells of about 72 metal atoms that a learned potential quenched and r²SCAN relaxed. r²SCAN found the structures, and the hybrids are single points there. DD-PBE0 has 1/ε∞ of exact exchange, and HISS is a double range-separated hybrid. \"HSE06, relaxed\" is no single point, but has each structure converged again in HSE06. At each charge DFT relaxed starting structures about the site, and for a full shell that stayed there a learned potential proposed more. The lowest form at the site was taken, which needn't be the lowest in the cell. Where hops were searched, it then settled, step by step, into any lower minimum that it reaches with its electrons kept, either over less than 0.2 eV or, if that minimum is no hop away, by a way no higher than its lowest hop. Values are for the settled form unless they say otherwise. H was searched throughout one sphere, of radius 3.5 Å about an O, so its forms lie at different places. At +1 it's a hydroxyl. At −1 it was searched as H⁻ on metal, and separately as a hydroxyl beside two electrons that metals trap within 4.2 Å of the H, and a level takes the lower of those in each method unless it says otherwise. That second search mostly began by drawing two metals together as the O between them made way. It had no learned potential, hops or settling, so how fast its form arises is unknown, and charge 0 wasn't started from it. A formation energy has the Fermi level at the conduction edge, counts O from ½O₂ and H from ½H₂ at rest, and has Kumagai and Oba's correction for a charge's images. A level (q/q′) is the Fermi level at which those charges tie. Levels are counted from the same method's conduction edge in the perfect cell, with its atoms at rest, so a negative one is in the gap and a positive one in the band. A site that has no such form, as one that traps nothing, has no value. Two sites of a cell that give the same values, as where they lead to one form, count once. The methods share their sites, so they can agree on a difference that is only the sites' scatter, and the margin is only about one standard error of a difference. From each method's conduction edge, 29 levels lay on average 0.57 eV higher in r²SCAN than in the RPA with G₀W₀'s edge, and 0.40 higher in HSE06 (19 and 14% of G₀W₀'s gap). DD-PBE0's and HISS's differed from the RPA's by 2 and 5% of it (root mean squares), though their gaps are 17% wider. In a larger sample r²SCAN's offset from the RPA was about 60% greater in Ga₂O₃ than in In-rich films, and HSE06's 35% (from seven and eight levels), so both probably understate a fall in levels with Ga. Shallow forms may ionise in a larger cell, and are commonest in films with little Ga. We found no measured thermodynamic level or formation energy of this defect in an amorphous film, so those and their trends with composition are unchecked. r²SCAN and HSE06 make H a shallow donor in crystalline ZnO, In₂O₃ and β-Ga₂O₃, as H or muonium is observed to be, while DD-PBE0 and HISS put its (+1/−1) level 0.3 eV under β-Ga₂O₃'s conduction edge. In dense amorphous InGaZnO₄ each method makes the lowest H⁺ stabler than the lowest H⁻ up to the conduction edge, in all eight cells, and in HSE06 no neutral atom was stable at any of 58 sites, as measured carriers and muons imply. A hydroxyl beside two trapped electrons, which was searched after that check, is stabler than the cell's lowest H⁺ at the edge in one of them in DD-PBE0 and HISS, and in none in r²SCAN or HSE06. With no bar set, H⁻'s filled level there (at the 50 or so sites where it stood out from the valence band) was on average 27% shallower in HSE06 than a measured state that grows with H but may be OH's, and 3 to 6% deeper in HISS and DD-PBE0. Five of hydrogen's harmonic wavenumbers in crystalline ZnO and In₂O₃ were 5.3% from measured ones in r²SCAN (root mean square, with the stretches' anharmonicity taken out), which just misses our bar of 5%. HSE06's gap of amorphous InGaZnO₄ is 21% under measured ones, and DD-PBE0's and HISS's are 8 to 9% over."], "members": [{"member": "In:Ga:Zn = 1:3:2, cooled at 10 K/ps", "note": "Over 31 of 32 sites, with a standard error of about 0.03. At 3 of those 31 sites it rests on a form that is shallow in r²SCAN, with a filled level over the conduction edge or within 0.3 eV of it, and half or more of such forms ionised in a larger cell.", "r²SCAN": 0.62, "HSE06": 0.4, "DD-PBE0": -0.06, "HISS": 0.1, "HSE06, relaxed": 0.36}, {"member": "In:Ga:Zn = 1:3:6, cooled at 10 K/ps", "note": "Over 31 of 32 sites, with a standard error of about 0.04. At 7 of those 31 sites it rests on a form that is shallow in r²SCAN, with a filled level over the conduction edge or within 0.3 eV of it, and half or more of such forms ionised in a larger cell.", "r²SCAN": 0.62, "HSE06": 0.41, "DD-PBE0": -0.02, "HISS": 0.1, "HSE06, relaxed": 0.38}], "agreement": {"margin": 0.05, "all methods": {"on_each_member's_sign": {"agree": 0, "disagree": 1, "too_close_to_tell": 1}, "on_each_pair's_order": {"agree": 0, "disagree": 0, "too_close_to_tell": 1}}, "HSE06 against r²SCAN": {"on_each_member's_sign": {"agree": 2, "disagree": 0}, "on_each_pair's_order": {"agree": 0, "disagree": 0, "too_close_to_tell": 1}, "mean_difference": -0.215, "mean_absolute_difference_as_percent_of_the_mean_size": 34.7, "mean_absolute_difference_in_changes_between_members_as_percent_of_their_mean_size": null}, "DD-PBE0 against r²SCAN": {"on_each_member's_sign": {"agree": 0, "disagree": 1, "too_close_to_tell": 1}, "on_each_pair's_order": {"agree": 0, "disagree": 0, "too_close_to_tell": 1}, "mean_difference": -0.66, "mean_absolute_difference_as_percent_of_the_mean_size": 106.5, "mean_absolute_difference_in_changes_between_members_as_percent_of_their_mean_size": null}, "HISS against r²SCAN": {"on_each_member's_sign": {"agree": 2, "disagree": 0}, "on_each_pair's_order": {"agree": 0, "disagree": 0, "too_close_to_tell": 1}, "mean_difference": -0.52, "mean_absolute_difference_as_percent_of_the_mean_size": 83.9, "mean_absolute_difference_in_changes_between_members_as_percent_of_their_mean_size": null}, "HSE06, relaxed against r²SCAN": {"on_each_member's_sign": {"agree": 2, "disagree": 0}, "on_each_pair's_order": {"agree": 0, "disagree": 0, "too_close_to_tell": 1}, "mean_difference": -0.25, "mean_absolute_difference_as_percent_of_the_mean_size": 40.3, "mean_absolute_difference_in_changes_between_members_as_percent_of_their_mean_size": null}}}, {"quantity": "the mean over sites of the level (+1/−1) from the conduction edge once each charge has made the most downhill of its lowest few hops, if any, in eV", "methods_and_checks": ["Plane-wave PAW DFT, in periodic amorphous cells of about 72 metal atoms that a learned potential quenched and r²SCAN relaxed. r²SCAN found the structures, and the hybrids are single points there. DD-PBE0 has 1/ε∞ of exact exchange, and HISS is a double range-separated hybrid. \"HSE06, relaxed\" is no single point, but has each structure converged again in HSE06. At each charge DFT relaxed starting structures about the site, and for a full shell that stayed there a learned potential proposed more. The lowest form at the site was taken, which needn't be the lowest in the cell. Where hops were searched, it then settled, step by step, into any lower minimum that it reaches with its electrons kept, either over less than 0.2 eV or, if that minimum is no hop away, by a way no higher than its lowest hop. Values are for the settled form unless they say otherwise. H was searched throughout one sphere, of radius 3.5 Å about an O, so its forms lie at different places. At +1 it's a hydroxyl. At −1 it was searched as H⁻ on metal, and separately as a hydroxyl beside two electrons that metals trap within 4.2 Å of the H, and a level takes the lower of those in each method unless it says otherwise. That second search mostly began by drawing two metals together as the O between them made way. It had no learned potential, hops or settling, so how fast its form arises is unknown, and charge 0 wasn't started from it. A formation energy has the Fermi level at the conduction edge, counts O from ½O₂ and H from ½H₂ at rest, and has Kumagai and Oba's correction for a charge's images. A level (q/q′) is the Fermi level at which those charges tie. Levels are counted from the same method's conduction edge in the perfect cell, with its atoms at rest, so a negative one is in the gap and a positive one in the band. A site that has no such form, as one that traps nothing, has no value. Two sites of a cell that give the same values, as where they lead to one form, count once. The methods share their sites, so they can agree on a difference that is only the sites' scatter, and the margin is only about one standard error of a difference. From each method's conduction edge, 29 levels lay on average 0.57 eV higher in r²SCAN than in the RPA with G₀W₀'s edge, and 0.40 higher in HSE06 (19 and 14% of G₀W₀'s gap). DD-PBE0's and HISS's differed from the RPA's by 2 and 5% of it (root mean squares), though their gaps are 17% wider. In a larger sample r²SCAN's offset from the RPA was about 60% greater in Ga₂O₃ than in In-rich films, and HSE06's 35% (from seven and eight levels), so both probably understate a fall in levels with Ga. Shallow forms may ionise in a larger cell, and are commonest in films with little Ga. We found no measured thermodynamic level or formation energy of this defect in an amorphous film, so those and their trends with composition are unchecked. r²SCAN and HSE06 make H a shallow donor in crystalline ZnO, In₂O₃ and β-Ga₂O₃, as H or muonium is observed to be, while DD-PBE0 and HISS put its (+1/−1) level 0.3 eV under β-Ga₂O₃'s conduction edge. In dense amorphous InGaZnO₄ each method makes the lowest H⁺ stabler than the lowest H⁻ up to the conduction edge, in all eight cells, and in HSE06 no neutral atom was stable at any of 58 sites, as measured carriers and muons imply. A hydroxyl beside two trapped electrons, which was searched after that check, is stabler than the cell's lowest H⁺ at the edge in one of them in DD-PBE0 and HISS, and in none in r²SCAN or HSE06. With no bar set, H⁻'s filled level there (at the 50 or so sites where it stood out from the valence band) was on average 27% shallower in HSE06 than a measured state that grows with H but may be OH's, and 3 to 6% deeper in HISS and DD-PBE0. Five of hydrogen's harmonic wavenumbers in crystalline ZnO and In₂O₃ were 5.3% from measured ones in r²SCAN (root mean square, with the stretches' anharmonicity taken out), which just misses our bar of 5%. HSE06's gap of amorphous InGaZnO₄ is 21% under measured ones, and DD-PBE0's and HISS's are 8 to 9% over."], "members": [{"member": "In:Ga:Zn = 1:3:2, cooled at 10 K/ps", "note": "Over 31 of 32 sites, with a standard error of about 0.03. At 3 of those 31 sites it rests on a form that is shallow in r²SCAN, with a filled level over the conduction edge or within 0.3 eV of it, and half or more of such forms ionised in a larger cell.", "r²SCAN": 0.63, "HSE06": 0.41, "DD-PBE0": -0.05, "HISS": 0.11, "HSE06, relaxed": 0.38}, {"member": "In:Ga:Zn = 1:3:6, cooled at 10 K/ps", "note": "Over 31 of 32 sites, with a standard error of about 0.04. At 7 of those 31 sites it rests on a form that is shallow in r²SCAN, with a filled level over the conduction edge or within 0.3 eV of it, and half or more of such forms ionised in a larger cell.", "r²SCAN": 0.63, "HSE06": 0.42, "DD-PBE0": -0.02, "HISS": 0.11, "HSE06, relaxed": 0.39}], "agreement": {"margin": 0.06, "all methods": {"on_each_member's_sign": {"agree": 0, "disagree": 0, "too_close_to_tell": 2}, "on_each_pair's_order": {"agree": 0, "disagree": 0, "too_close_to_tell": 1}}, "HSE06 against r²SCAN": {"on_each_member's_sign": {"agree": 2, "disagree": 0}, "on_each_pair's_order": {"agree": 0, "disagree": 0, "too_close_to_tell": 1}, "mean_difference": -0.215, "mean_absolute_difference_as_percent_of_the_mean_size": 34.1, "mean_absolute_difference_in_changes_between_members_as_percent_of_their_mean_size": null}, "DD-PBE0 against r²SCAN": {"on_each_member's_sign": {"agree": 0, "disagree": 0, "too_close_to_tell": 2}, "on_each_pair's_order": {"agree": 0, "disagree": 0, "too_close_to_tell": 1}, "mean_difference": -0.665, "mean_absolute_difference_as_percent_of_the_mean_size": 105.6, "mean_absolute_difference_in_changes_between_members_as_percent_of_their_mean_size": null}, "HISS against r²SCAN": {"on_each_member's_sign": {"agree": 2, "disagree": 0}, "on_each_pair's_order": {"agree": 0, "disagree": 0, "too_close_to_tell": 1}, "mean_difference": -0.52, "mean_absolute_difference_as_percent_of_the_mean_size": 82.5, "mean_absolute_difference_in_changes_between_members_as_percent_of_their_mean_size": null}, "HSE06, relaxed against r²SCAN": {"on_each_member's_sign": {"agree": 2, "disagree": 0}, "on_each_pair's_order": {"agree": 0, "disagree": 0, "too_close_to_tell": 1}, "mean_difference": -0.245, "mean_absolute_difference_as_percent_of_the_mean_size": 38.9, "mean_absolute_difference_in_changes_between_members_as_percent_of_their_mean_size": null}}}, {"quantity": "the mean over sites of the formation energy at charge +1, in eV", "methods_and_checks": ["Plane-wave PAW DFT, in periodic amorphous cells of about 72 metal atoms that a learned potential quenched and r²SCAN relaxed. r²SCAN found the structures, and the hybrids are single points there. DD-PBE0 has 1/ε∞ of exact exchange, and HISS is a double range-separated hybrid. \"HSE06, relaxed\" is no single point, but has each structure converged again in HSE06. At each charge DFT relaxed starting structures about the site, and for a full shell that stayed there a learned potential proposed more. The lowest form at the site was taken, which needn't be the lowest in the cell. Where hops were searched, it then settled, step by step, into any lower minimum that it reaches with its electrons kept, either over less than 0.2 eV or, if that minimum is no hop away, by a way no higher than its lowest hop. Values are for the settled form unless they say otherwise. H was searched throughout one sphere, of radius 3.5 Å about an O, so its forms lie at different places. At +1 it's a hydroxyl. At −1 it was searched as H⁻ on metal, and separately as a hydroxyl beside two electrons that metals trap within 4.2 Å of the H, and a level takes the lower of those in each method unless it says otherwise. That second search mostly began by drawing two metals together as the O between them made way. It had no learned potential, hops or settling, so how fast its form arises is unknown, and charge 0 wasn't started from it. A formation energy has the Fermi level at the conduction edge, counts O from ½O₂ and H from ½H₂ at rest, and has Kumagai and Oba's correction for a charge's images. A level (q/q′) is the Fermi level at which those charges tie. Levels are counted from the same method's conduction edge in the perfect cell, with its atoms at rest, so a negative one is in the gap and a positive one in the band. A site that has no such form, as one that traps nothing, has no value. Two sites of a cell that give the same values, as where they lead to one form, count once. The methods share their sites, so they can agree on a difference that is only the sites' scatter, and the margin is only about one standard error of a difference. From each method's conduction edge, 29 levels lay on average 0.57 eV higher in r²SCAN than in the RPA with G₀W₀'s edge, and 0.40 higher in HSE06 (19 and 14% of G₀W₀'s gap). DD-PBE0's and HISS's differed from the RPA's by 2 and 5% of it (root mean squares), though their gaps are 17% wider. In a larger sample r²SCAN's offset from the RPA was about 60% greater in Ga₂O₃ than in In-rich films, and HSE06's 35% (from seven and eight levels), so both probably understate a fall in levels with Ga. Shallow forms may ionise in a larger cell, and are commonest in films with little Ga. We found no measured thermodynamic level or formation energy of this defect in an amorphous film, so those and their trends with composition are unchecked. r²SCAN and HSE06 make H a shallow donor in crystalline ZnO, In₂O₃ and β-Ga₂O₃, as H or muonium is observed to be, while DD-PBE0 and HISS put its (+1/−1) level 0.3 eV under β-Ga₂O₃'s conduction edge. In dense amorphous InGaZnO₄ each method makes the lowest H⁺ stabler than the lowest H⁻ up to the conduction edge, in all eight cells, and in HSE06 no neutral atom was stable at any of 58 sites, as measured carriers and muons imply. A hydroxyl beside two trapped electrons, which was searched after that check, is stabler than the cell's lowest H⁺ at the edge in one of them in DD-PBE0 and HISS, and in none in r²SCAN or HSE06. With no bar set, H⁻'s filled level there (at the 50 or so sites where it stood out from the valence band) was on average 27% shallower in HSE06 than a measured state that grows with H but may be OH's, and 3 to 6% deeper in HISS and DD-PBE0. Five of hydrogen's harmonic wavenumbers in crystalline ZnO and In₂O₃ were 5.3% from measured ones in r²SCAN (root mean square, with the stretches' anharmonicity taken out), which just misses our bar of 5%. HSE06's gap of amorphous InGaZnO₄ is 21% under measured ones, and DD-PBE0's and HISS's are 8 to 9% over."], "members": [{"member": "In:Ga:Zn = 1:3:2, cooled at 10 K/ps", "note": "Over 32 of 32 sites, with a standard error of about 0.04.", "r²SCAN": -0.58, "HSE06": -0.35, "DD-PBE0": 0.12, "HISS": 0.01, "HSE06, relaxed": -0.32}, {"member": "In:Ga:Zn = 1:3:6, cooled at 10 K/ps", "note": "Over 30 of 32 sites, with a standard error of about 0.04.", "r²SCAN": -0.68, "HSE06": -0.47, "DD-PBE0": -0.04, "HISS": -0.16, "HSE06, relaxed": -0.44}], "agreement": {"margin": 0.06, "all methods": {"on_each_member's_sign": {"agree": 0, "disagree": 1, "too_close_to_tell": 1}, "on_each_pair's_order": {"agree": 1, "disagree": 0}}, "HSE06 against r²SCAN": {"on_each_member's_sign": {"agree": 2, "disagree": 0}, "on_each_pair's_order": {"agree": 1, "disagree": 0}, "mean_difference": 0.22, "mean_absolute_difference_as_percent_of_the_mean_size": 34.9, "mean_absolute_difference_in_changes_between_members_as_percent_of_their_mean_size": 20.0}, "DD-PBE0 against r²SCAN": {"on_each_member's_sign": {"agree": 0, "disagree": 1, "too_close_to_tell": 1}, "on_each_pair's_order": {"agree": 1, "disagree": 0}, "mean_difference": 0.67, "mean_absolute_difference_as_percent_of_the_mean_size": 106.3, "mean_absolute_difference_in_changes_between_members_as_percent_of_their_mean_size": 60.0}, "HISS against r²SCAN": {"on_each_member's_sign": {"agree": 1, "disagree": 0, "too_close_to_tell": 1}, "on_each_pair's_order": {"agree": 1, "disagree": 0}, "mean_difference": 0.555, "mean_absolute_difference_as_percent_of_the_mean_size": 88.1, "mean_absolute_difference_in_changes_between_members_as_percent_of_their_mean_size": 70.0}, "HSE06, relaxed against r²SCAN": {"on_each_member's_sign": {"agree": 2, "disagree": 0}, "on_each_pair's_order": {"agree": 1, "disagree": 0}, "mean_difference": 0.25, "mean_absolute_difference_as_percent_of_the_mean_size": 39.7, "mean_absolute_difference_in_changes_between_members_as_percent_of_their_mean_size": 20.0}}}, {"quantity": "the mean over sites of the formation energy at charge −1, in eV", "methods_and_checks": ["Plane-wave PAW DFT, in periodic amorphous cells of about 72 metal atoms that a learned potential quenched and r²SCAN relaxed. r²SCAN found the structures, and the hybrids are single points there. DD-PBE0 has 1/ε∞ of exact exchange, and HISS is a double range-separated hybrid. \"HSE06, relaxed\" is no single point, but has each structure converged again in HSE06. At each charge DFT relaxed starting structures about the site, and for a full shell that stayed there a learned potential proposed more. The lowest form at the site was taken, which needn't be the lowest in the cell. Where hops were searched, it then settled, step by step, into any lower minimum that it reaches with its electrons kept, either over less than 0.2 eV or, if that minimum is no hop away, by a way no higher than its lowest hop. Values are for the settled form unless they say otherwise. H was searched throughout one sphere, of radius 3.5 Å about an O, so its forms lie at different places. At +1 it's a hydroxyl. At −1 it was searched as H⁻ on metal, and separately as a hydroxyl beside two electrons that metals trap within 4.2 Å of the H, and a level takes the lower of those in each method unless it says otherwise. That second search mostly began by drawing two metals together as the O between them made way. It had no learned potential, hops or settling, so how fast its form arises is unknown, and charge 0 wasn't started from it. A formation energy has the Fermi level at the conduction edge, counts O from ½O₂ and H from ½H₂ at rest, and has Kumagai and Oba's correction for a charge's images. A level (q/q′) is the Fermi level at which those charges tie. Levels are counted from the same method's conduction edge in the perfect cell, with its atoms at rest, so a negative one is in the gap and a positive one in the band. A site that has no such form, as one that traps nothing, has no value. Two sites of a cell that give the same values, as where they lead to one form, count once. The methods share their sites, so they can agree on a difference that is only the sites' scatter, and the margin is only about one standard error of a difference. From each method's conduction edge, 29 levels lay on average 0.57 eV higher in r²SCAN than in the RPA with G₀W₀'s edge, and 0.40 higher in HSE06 (19 and 14% of G₀W₀'s gap). DD-PBE0's and HISS's differed from the RPA's by 2 and 5% of it (root mean squares), though their gaps are 17% wider. In a larger sample r²SCAN's offset from the RPA was about 60% greater in Ga₂O₃ than in In-rich films, and HSE06's 35% (from seven and eight levels), so both probably understate a fall in levels with Ga. Shallow forms may ionise in a larger cell, and are commonest in films with little Ga. We found no measured thermodynamic level or formation energy of this defect in an amorphous film, so those and their trends with composition are unchecked. r²SCAN and HSE06 make H a shallow donor in crystalline ZnO, In₂O₃ and β-Ga₂O₃, as H or muonium is observed to be, while DD-PBE0 and HISS put its (+1/−1) level 0.3 eV under β-Ga₂O₃'s conduction edge. In dense amorphous InGaZnO₄ each method makes the lowest H⁺ stabler than the lowest H⁻ up to the conduction edge, in all eight cells, and in HSE06 no neutral atom was stable at any of 58 sites, as measured carriers and muons imply. A hydroxyl beside two trapped electrons, which was searched after that check, is stabler than the cell's lowest H⁺ at the edge in one of them in DD-PBE0 and HISS, and in none in r²SCAN or HSE06. With no bar set, H⁻'s filled level there (at the 50 or so sites where it stood out from the valence band) was on average 27% shallower in HSE06 than a measured state that grows with H but may be OH's, and 3 to 6% deeper in HISS and DD-PBE0. Five of hydrogen's harmonic wavenumbers in crystalline ZnO and In₂O₃ were 5.3% from measured ones in r²SCAN (root mean square, with the stretches' anharmonicity taken out), which just misses our bar of 5%. HSE06's gap of amorphous InGaZnO₄ is 21% under measured ones, and DD-PBE0's and HISS's are 8 to 9% over."], "members": [{"member": "In:Ga:Zn = 1:3:2, cooled at 10 K/ps", "note": "Over 31 of 32 sites, with a standard error of about 0.05. At 3 of those 31 sites it rests on a form that is shallow in r²SCAN, with a filled level over the conduction edge or within 0.3 eV of it, and half or more of such forms ionised in a larger cell.", "r²SCAN": 0.65, "HSE06": 0.45, "DD-PBE0": 0.0, "HISS": 0.21, "HSE06, relaxed": 0.41}, {"member": "In:Ga:Zn = 1:3:6, cooled at 10 K/ps", "note": "Over 32 of 32 sites, with a standard error of about 0.08. At 8 of those 32 sites it rests on a form that is shallow in r²SCAN, with a filled level over the conduction edge or within 0.3 eV of it, and half or more of such forms ionised in a larger cell.", "r²SCAN": 0.57, "HSE06": 0.36, "DD-PBE0": -0.08, "HISS": 0.06, "HSE06, relaxed": 0.33}], "agreement": {"margin": 0.11, "all methods": {"on_each_member's_sign": {"agree": 0, "disagree": 0, "too_close_to_tell": 2}, "on_each_pair's_order": {"agree": 0, "disagree": 0, "too_close_to_tell": 1}}, "HSE06 against r²SCAN": {"on_each_member's_sign": {"agree": 2, "disagree": 0}, "on_each_pair's_order": {"agree": 0, "disagree": 0, "too_close_to_tell": 1}, "mean_difference": -0.205, "mean_absolute_difference_as_percent_of_the_mean_size": 33.6, "mean_absolute_difference_in_changes_between_members_as_percent_of_their_mean_size": null}, "DD-PBE0 against r²SCAN": {"on_each_member's_sign": {"agree": 0, "disagree": 0, "too_close_to_tell": 2}, "on_each_pair's_order": {"agree": 0, "disagree": 0, "too_close_to_tell": 1}, "mean_difference": -0.65, "mean_absolute_difference_as_percent_of_the_mean_size": 106.6, "mean_absolute_difference_in_changes_between_members_as_percent_of_their_mean_size": null}, "HISS against r²SCAN": {"on_each_member's_sign": {"agree": 1, "disagree": 0, "too_close_to_tell": 1}, "on_each_pair's_order": {"agree": 0, "disagree": 0, "too_close_to_tell": 1}, "mean_difference": -0.475, "mean_absolute_difference_as_percent_of_the_mean_size": 77.9, "mean_absolute_difference_in_changes_between_members_as_percent_of_their_mean_size": null}, "HSE06, relaxed against r²SCAN": {"on_each_member's_sign": {"agree": 2, "disagree": 0}, "on_each_pair's_order": {"agree": 0, "disagree": 0, "too_close_to_tell": 1}, "mean_difference": -0.24, "mean_absolute_difference_as_percent_of_the_mean_size": 39.3, "mean_absolute_difference_in_changes_between_members_as_percent_of_their_mean_size": null}}}, {"quantity": "the mean over sites of the highest filled Kohn–Sham level with over 8% on H, where that is near or over the valence edge, at charge −1, from the conduction edge, in eV", "methods_and_checks": ["Plane-wave PAW DFT, in periodic amorphous cells of about 72 metal atoms that a learned potential quenched and r²SCAN relaxed. r²SCAN found the structures, and the hybrids are single points there. DD-PBE0 has 1/ε∞ of exact exchange, and HISS is a double range-separated hybrid. \"HSE06, relaxed\" is no single point, but has each structure converged again in HSE06. At each charge DFT relaxed starting structures about the site, and for a full shell that stayed there a learned potential proposed more. The lowest form at the site was taken, which needn't be the lowest in the cell. Where hops were searched, it then settled, step by step, into any lower minimum that it reaches with its electrons kept, either over less than 0.2 eV or, if that minimum is no hop away, by a way no higher than its lowest hop. Values are for the settled form unless they say otherwise. H was searched throughout one sphere, of radius 3.5 Å about an O, so its forms lie at different places. At +1 it's a hydroxyl. At −1 it was searched as H⁻ on metal, and separately as a hydroxyl beside two electrons that metals trap within 4.2 Å of the H, and a level takes the lower of those in each method unless it says otherwise. That second search mostly began by drawing two metals together as the O between them made way. It had no learned potential, hops or settling, so how fast its form arises is unknown, and charge 0 wasn't started from it. A formation energy has the Fermi level at the conduction edge, counts O from ½O₂ and H from ½H₂ at rest, and has Kumagai and Oba's correction for a charge's images. A level (q/q′) is the Fermi level at which those charges tie. Levels are counted from the same method's conduction edge in the perfect cell, with its atoms at rest, so a negative one is in the gap and a positive one in the band. A site that has no such form, as one that traps nothing, has no value. Two sites of a cell that give the same values, as where they lead to one form, count once. The methods share their sites, so they can agree on a difference that is only the sites' scatter, and the margin is only about one standard error of a difference. From each method's conduction edge, 29 levels lay on average 0.57 eV higher in r²SCAN than in the RPA with G₀W₀'s edge, and 0.40 higher in HSE06 (19 and 14% of G₀W₀'s gap). DD-PBE0's and HISS's differed from the RPA's by 2 and 5% of it (root mean squares), though their gaps are 17% wider. In a larger sample r²SCAN's offset from the RPA was about 60% greater in Ga₂O₃ than in In-rich films, and HSE06's 35% (from seven and eight levels), so both probably understate a fall in levels with Ga. Shallow forms may ionise in a larger cell, and are commonest in films with little Ga. We found no measured thermodynamic level or formation energy of this defect in an amorphous film, so those and their trends with composition are unchecked. r²SCAN and HSE06 make H a shallow donor in crystalline ZnO, In₂O₃ and β-Ga₂O₃, as H or muonium is observed to be, while DD-PBE0 and HISS put its (+1/−1) level 0.3 eV under β-Ga₂O₃'s conduction edge. In dense amorphous InGaZnO₄ each method makes the lowest H⁺ stabler than the lowest H⁻ up to the conduction edge, in all eight cells, and in HSE06 no neutral atom was stable at any of 58 sites, as measured carriers and muons imply. A hydroxyl beside two trapped electrons, which was searched after that check, is stabler than the cell's lowest H⁺ at the edge in one of them in DD-PBE0 and HISS, and in none in r²SCAN or HSE06. With no bar set, H⁻'s filled level there (at the 50 or so sites where it stood out from the valence band) was on average 27% shallower in HSE06 than a measured state that grows with H but may be OH's, and 3 to 6% deeper in HISS and DD-PBE0. Five of hydrogen's harmonic wavenumbers in crystalline ZnO and In₂O₃ were 5.3% from measured ones in r²SCAN (root mean square, with the stretches' anharmonicity taken out), which just misses our bar of 5%. HSE06's gap of amorphous InGaZnO₄ is 21% under measured ones, and DD-PBE0's and HISS's are 8 to 9% over."], "members": [{"member": "In:Ga:Zn = 1:3:2, cooled at 10 K/ps", "note": "Over 24 of 32 sites, with a standard error of about 0.04. It leaves out any site whose level is buried in the valence band in one of these methods, and so may be too shallow.", "HSE06": -2.29, "DD-PBE0": -3.38, "HISS": -3.11, "HSE06, relaxed": -2.32}, {"member": "In:Ga:Zn = 1:3:6, cooled at 10 K/ps", "note": "Over 25 of 32 sites, with a standard error of about 0.04. It leaves out any site whose level is buried in the valence band in one of these methods, and so may be too shallow.", "HSE06": -2.16, "DD-PBE0": -3.2, "HISS": -2.97, "HSE06, relaxed": -2.18}], "agreement": {"margin": 0.06, "all methods": {"on_each_member's_sign": {"agree": 2, "disagree": 0}, "on_each_pair's_order": {"agree": 1, "disagree": 0}}, "DD-PBE0 against HSE06": {"on_each_member's_sign": {"agree": 2, "disagree": 0}, "on_each_pair's_order": {"agree": 1, "disagree": 0}, "mean_difference": -1.06, "mean_absolute_difference_as_percent_of_the_mean_size": 47.9, "mean_absolute_difference_in_changes_between_members_as_percent_of_their_mean_size": 38.5}, "HISS against HSE06": {"on_each_member's_sign": {"agree": 2, "disagree": 0}, "on_each_pair's_order": {"agree": 1, "disagree": 0}, "mean_difference": -0.815, "mean_absolute_difference_as_percent_of_the_mean_size": 36.6, "mean_absolute_difference_in_changes_between_members_as_percent_of_their_mean_size": 7.7}, "HSE06, relaxed against HSE06": {"on_each_member's_sign": {"agree": 2, "disagree": 0}, "on_each_pair's_order": {"agree": 1, "disagree": 0}, "mean_difference": -0.025, "mean_absolute_difference_as_percent_of_the_mean_size": 1.1, "mean_absolute_difference_in_changes_between_members_as_percent_of_their_mean_size": 7.7}}}, {"quantity": "the mean over sites of the trapped electrons' Kohn–Sham level, where it's the highest filled one, at charge −1, from the conduction edge, in eV", "methods_and_checks": ["Plane-wave PAW DFT, in periodic amorphous cells of about 72 metal atoms that a learned potential quenched and r²SCAN relaxed. r²SCAN found the structures, and the hybrids are single points there. DD-PBE0 has 1/ε∞ of exact exchange, and HISS is a double range-separated hybrid. \"HSE06, relaxed\" is no single point, but has each structure converged again in HSE06. At each charge DFT relaxed starting structures about the site, and for a full shell that stayed there a learned potential proposed more. The lowest form at the site was taken, which needn't be the lowest in the cell. Where hops were searched, it then settled, step by step, into any lower minimum that it reaches with its electrons kept, either over less than 0.2 eV or, if that minimum is no hop away, by a way no higher than its lowest hop. Values are for the settled form unless they say otherwise. H was searched throughout one sphere, of radius 3.5 Å about an O, so its forms lie at different places. At +1 it's a hydroxyl. At −1 it was searched as H⁻ on metal, and separately as a hydroxyl beside two electrons that metals trap within 4.2 Å of the H, and a level takes the lower of those in each method unless it says otherwise. That second search mostly began by drawing two metals together as the O between them made way. It had no learned potential, hops or settling, so how fast its form arises is unknown, and charge 0 wasn't started from it. A formation energy has the Fermi level at the conduction edge, counts O from ½O₂ and H from ½H₂ at rest, and has Kumagai and Oba's correction for a charge's images. A level (q/q′) is the Fermi level at which those charges tie. Levels are counted from the same method's conduction edge in the perfect cell, with its atoms at rest, so a negative one is in the gap and a positive one in the band. A site that has no such form, as one that traps nothing, has no value. Two sites of a cell that give the same values, as where they lead to one form, count once. The methods share their sites, so they can agree on a difference that is only the sites' scatter, and the margin is only about one standard error of a difference. From each method's conduction edge, 29 levels lay on average 0.57 eV higher in r²SCAN than in the RPA with G₀W₀'s edge, and 0.40 higher in HSE06 (19 and 14% of G₀W₀'s gap). DD-PBE0's and HISS's differed from the RPA's by 2 and 5% of it (root mean squares), though their gaps are 17% wider. In a larger sample r²SCAN's offset from the RPA was about 60% greater in Ga₂O₃ than in In-rich films, and HSE06's 35% (from seven and eight levels), so both probably understate a fall in levels with Ga. Shallow forms may ionise in a larger cell, and are commonest in films with little Ga. We found no measured thermodynamic level or formation energy of this defect in an amorphous film, so those and their trends with composition are unchecked. r²SCAN and HSE06 make H a shallow donor in crystalline ZnO, In₂O₃ and β-Ga₂O₃, as H or muonium is observed to be, while DD-PBE0 and HISS put its (+1/−1) level 0.3 eV under β-Ga₂O₃'s conduction edge. In dense amorphous InGaZnO₄ each method makes the lowest H⁺ stabler than the lowest H⁻ up to the conduction edge, in all eight cells, and in HSE06 no neutral atom was stable at any of 58 sites, as measured carriers and muons imply. A hydroxyl beside two trapped electrons, which was searched after that check, is stabler than the cell's lowest H⁺ at the edge in one of them in DD-PBE0 and HISS, and in none in r²SCAN or HSE06. With no bar set, H⁻'s filled level there (at the 50 or so sites where it stood out from the valence band) was on average 27% shallower in HSE06 than a measured state that grows with H but may be OH's, and 3 to 6% deeper in HISS and DD-PBE0. Five of hydrogen's harmonic wavenumbers in crystalline ZnO and In₂O₃ were 5.3% from measured ones in r²SCAN (root mean square, with the stretches' anharmonicity taken out), which just misses our bar of 5%. HSE06's gap of amorphous InGaZnO₄ is 21% under measured ones, and DD-PBE0's and HISS's are 8 to 9% over."], "members": [{"member": "In:Ga:Zn = 1:3:2, cooled at 10 K/ps", "note": "Over 30 of 32 sites, with a standard error of about 0.08. It leaves out any site whose level is buried in the valence band in one of these methods, and so may be too shallow. At 4 of those 30 sites it rests on a form that is shallow in r²SCAN, with a filled level over the conduction edge or within 0.3 eV of it, and half or more of such forms ionised in a larger cell.", "r²SCAN": -0.6, "HSE06": -1.26, "DD-PBE0": -2.25, "HISS": -1.81, "HSE06, relaxed": -1.34}, {"member": "In:Ga:Zn = 1:3:6, cooled at 10 K/ps", "note": "Over 32 of 32 sites, with a standard error of about 0.08. It leaves out any site whose level is buried in the valence band in one of these methods, and so may be too shallow. At 10 of those 32 sites it rests on a form that is shallow in r²SCAN, with a filled level over the conduction edge or within 0.3 eV of it, and half or more of such forms ionised in a larger cell.", "r²SCAN": -0.46, "HSE06": -1.12, "DD-PBE0": -2.05, "HISS": -1.63, "HSE06, relaxed": -1.17}], "agreement": {"margin": 0.12, "all methods": {"on_each_member's_sign": {"agree": 2, "disagree": 0}, "on_each_pair's_order": {"agree": 1, "disagree": 0}}, "HSE06 against r²SCAN": {"on_each_member's_sign": {"agree": 2, "disagree": 0}, "on_each_pair's_order": {"agree": 1, "disagree": 0}, "mean_difference": -0.66, "mean_absolute_difference_as_percent_of_the_mean_size": 124.5, "mean_absolute_difference_in_changes_between_members_as_percent_of_their_mean_size": 0.0}, "DD-PBE0 against r²SCAN": {"on_each_member's_sign": {"agree": 2, "disagree": 0}, "on_each_pair's_order": {"agree": 1, "disagree": 0}, "mean_difference": -1.62, "mean_absolute_difference_as_percent_of_the_mean_size": 305.7, "mean_absolute_difference_in_changes_between_members_as_percent_of_their_mean_size": 42.9}, "HISS against r²SCAN": {"on_each_member's_sign": {"agree": 2, "disagree": 0}, "on_each_pair's_order": {"agree": 1, "disagree": 0}, "mean_difference": -1.19, "mean_absolute_difference_as_percent_of_the_mean_size": 224.5, "mean_absolute_difference_in_changes_between_members_as_percent_of_their_mean_size": 28.6}, "HSE06, relaxed against r²SCAN": {"on_each_member's_sign": {"agree": 2, "disagree": 0}, "on_each_pair's_order": {"agree": 1, "disagree": 0}, "mean_difference": -0.725, "mean_absolute_difference_as_percent_of_the_mean_size": 136.8, "mean_absolute_difference_in_changes_between_members_as_percent_of_their_mean_size": 21.4}}}, {"quantity": "the mean over sites of the level (+1/−1) from the conduction edge with H⁻ alone at −1, in eV", "methods_and_checks": ["Plane-wave PAW DFT, in periodic amorphous cells of about 72 metal atoms that a learned potential quenched and r²SCAN relaxed. r²SCAN found the structures, and the hybrids are single points there. DD-PBE0 has 1/ε∞ of exact exchange, and HISS is a double range-separated hybrid. \"HSE06, relaxed\" is no single point, but has each structure converged again in HSE06. At each charge DFT relaxed starting structures about the site, and for a full shell that stayed there a learned potential proposed more. The lowest form at the site was taken, which needn't be the lowest in the cell. Where hops were searched, it then settled, step by step, into any lower minimum that it reaches with its electrons kept, either over less than 0.2 eV or, if that minimum is no hop away, by a way no higher than its lowest hop. Values are for the settled form unless they say otherwise. H was searched throughout one sphere, of radius 3.5 Å about an O, so its forms lie at different places. At +1 it's a hydroxyl. At −1 it was searched as H⁻ on metal, and separately as a hydroxyl beside two electrons that metals trap within 4.2 Å of the H, and a level takes the lower of those in each method unless it says otherwise. That second search mostly began by drawing two metals together as the O between them made way. It had no learned potential, hops or settling, so how fast its form arises is unknown, and charge 0 wasn't started from it. A formation energy has the Fermi level at the conduction edge, counts O from ½O₂ and H from ½H₂ at rest, and has Kumagai and Oba's correction for a charge's images. A level (q/q′) is the Fermi level at which those charges tie. Levels are counted from the same method's conduction edge in the perfect cell, with its atoms at rest, so a negative one is in the gap and a positive one in the band. A site that has no such form, as one that traps nothing, has no value. Two sites of a cell that give the same values, as where they lead to one form, count once. The methods share their sites, so they can agree on a difference that is only the sites' scatter, and the margin is only about one standard error of a difference. From each method's conduction edge, 29 levels lay on average 0.57 eV higher in r²SCAN than in the RPA with G₀W₀'s edge, and 0.40 higher in HSE06 (19 and 14% of G₀W₀'s gap). DD-PBE0's and HISS's differed from the RPA's by 2 and 5% of it (root mean squares), though their gaps are 17% wider. In a larger sample r²SCAN's offset from the RPA was about 60% greater in Ga₂O₃ than in In-rich films, and HSE06's 35% (from seven and eight levels), so both probably understate a fall in levels with Ga. Shallow forms may ionise in a larger cell, and are commonest in films with little Ga. We found no measured thermodynamic level or formation energy of this defect in an amorphous film, so those and their trends with composition are unchecked. r²SCAN and HSE06 make H a shallow donor in crystalline ZnO, In₂O₃ and β-Ga₂O₃, as H or muonium is observed to be, while DD-PBE0 and HISS put its (+1/−1) level 0.3 eV under β-Ga₂O₃'s conduction edge. In dense amorphous InGaZnO₄ each method makes the lowest H⁺ stabler than the lowest H⁻ up to the conduction edge, in all eight cells, and in HSE06 no neutral atom was stable at any of 58 sites, as measured carriers and muons imply. A hydroxyl beside two trapped electrons, which was searched after that check, is stabler than the cell's lowest H⁺ at the edge in one of them in DD-PBE0 and HISS, and in none in r²SCAN or HSE06. With no bar set, H⁻'s filled level there (at the 50 or so sites where it stood out from the valence band) was on average 27% shallower in HSE06 than a measured state that grows with H but may be OH's, and 3 to 6% deeper in HISS and DD-PBE0. Five of hydrogen's harmonic wavenumbers in crystalline ZnO and In₂O₃ were 5.3% from measured ones in r²SCAN (root mean square, with the stretches' anharmonicity taken out), which just misses our bar of 5%. HSE06's gap of amorphous InGaZnO₄ is 21% under measured ones, and DD-PBE0's and HISS's are 8 to 9% over."], "members": [{"member": "In:Ga:Zn = 1:3:2, cooled at 10 K/ps", "note": "Over 31 of 32 sites, with a standard error of about 0.02.", "r²SCAN": 0.8, "HSE06": 0.61, "DD-PBE0": 0.14, "HISS": 0.26, "HSE06, relaxed": 0.57}, {"member": "In:Ga:Zn = 1:3:6, cooled at 10 K/ps", "note": "Over 31 of 32 sites, with a standard error of about 0.04.", "r²SCAN": 0.79, "HSE06": 0.6, "DD-PBE0": 0.15, "HISS": 0.25, "HSE06, relaxed": 0.57}], "agreement": {"margin": 0.05, "all methods": {"on_each_member's_sign": {"agree": 2, "disagree": 0}, "on_each_pair's_order": {"agree": 0, "disagree": 0, "too_close_to_tell": 1}}, "HSE06 against r²SCAN": {"on_each_member's_sign": {"agree": 2, "disagree": 0}, "on_each_pair's_order": {"agree": 0, "disagree": 0, "too_close_to_tell": 1}, "mean_difference": -0.19, "mean_absolute_difference_as_percent_of_the_mean_size": 23.9, "mean_absolute_difference_in_changes_between_members_as_percent_of_their_mean_size": null}, "DD-PBE0 against r²SCAN": {"on_each_member's_sign": {"agree": 2, "disagree": 0}, "on_each_pair's_order": {"agree": 0, "disagree": 0, "too_close_to_tell": 1}, "mean_difference": -0.65, "mean_absolute_difference_as_percent_of_the_mean_size": 81.8, "mean_absolute_difference_in_changes_between_members_as_percent_of_their_mean_size": null}, "HISS against r²SCAN": {"on_each_member's_sign": {"agree": 2, "disagree": 0}, "on_each_pair's_order": {"agree": 0, "disagree": 0, "too_close_to_tell": 1}, "mean_difference": -0.54, "mean_absolute_difference_as_percent_of_the_mean_size": 67.9, "mean_absolute_difference_in_changes_between_members_as_percent_of_their_mean_size": null}, "HSE06, relaxed against r²SCAN": {"on_each_member's_sign": {"agree": 2, "disagree": 0}, "on_each_pair's_order": {"agree": 0, "disagree": 0, "too_close_to_tell": 1}, "mean_difference": -0.225, "mean_absolute_difference_as_percent_of_the_mean_size": 28.3, "mean_absolute_difference_in_changes_between_members_as_percent_of_their_mean_size": null}}}, {"quantity": "the mean over sites of the formation energy at charge −1 with H⁻ alone, in eV", "methods_and_checks": ["Plane-wave PAW DFT, in periodic amorphous cells of about 72 metal atoms that a learned potential quenched and r²SCAN relaxed. r²SCAN found the structures, and the hybrids are single points there. DD-PBE0 has 1/ε∞ of exact exchange, and HISS is a double range-separated hybrid. \"HSE06, relaxed\" is no single point, but has each structure converged again in HSE06. At each charge DFT relaxed starting structures about the site, and for a full shell that stayed there a learned potential proposed more. The lowest form at the site was taken, which needn't be the lowest in the cell. Where hops were searched, it then settled, step by step, into any lower minimum that it reaches with its electrons kept, either over less than 0.2 eV or, if that minimum is no hop away, by a way no higher than its lowest hop. Values are for the settled form unless they say otherwise. H was searched throughout one sphere, of radius 3.5 Å about an O, so its forms lie at different places. At +1 it's a hydroxyl. At −1 it was searched as H⁻ on metal, and separately as a hydroxyl beside two electrons that metals trap within 4.2 Å of the H, and a level takes the lower of those in each method unless it says otherwise. That second search mostly began by drawing two metals together as the O between them made way. It had no learned potential, hops or settling, so how fast its form arises is unknown, and charge 0 wasn't started from it. A formation energy has the Fermi level at the conduction edge, counts O from ½O₂ and H from ½H₂ at rest, and has Kumagai and Oba's correction for a charge's images. A level (q/q′) is the Fermi level at which those charges tie. Levels are counted from the same method's conduction edge in the perfect cell, with its atoms at rest, so a negative one is in the gap and a positive one in the band. A site that has no such form, as one that traps nothing, has no value. Two sites of a cell that give the same values, as where they lead to one form, count once. The methods share their sites, so they can agree on a difference that is only the sites' scatter, and the margin is only about one standard error of a difference. From each method's conduction edge, 29 levels lay on average 0.57 eV higher in r²SCAN than in the RPA with G₀W₀'s edge, and 0.40 higher in HSE06 (19 and 14% of G₀W₀'s gap). DD-PBE0's and HISS's differed from the RPA's by 2 and 5% of it (root mean squares), though their gaps are 17% wider. In a larger sample r²SCAN's offset from the RPA was about 60% greater in Ga₂O₃ than in In-rich films, and HSE06's 35% (from seven and eight levels), so both probably understate a fall in levels with Ga. Shallow forms may ionise in a larger cell, and are commonest in films with little Ga. We found no measured thermodynamic level or formation energy of this defect in an amorphous film, so those and their trends with composition are unchecked. r²SCAN and HSE06 make H a shallow donor in crystalline ZnO, In₂O₃ and β-Ga₂O₃, as H or muonium is observed to be, while DD-PBE0 and HISS put its (+1/−1) level 0.3 eV under β-Ga₂O₃'s conduction edge. In dense amorphous InGaZnO₄ each method makes the lowest H⁺ stabler than the lowest H⁻ up to the conduction edge, in all eight cells, and in HSE06 no neutral atom was stable at any of 58 sites, as measured carriers and muons imply. A hydroxyl beside two trapped electrons, which was searched after that check, is stabler than the cell's lowest H⁺ at the edge in one of them in DD-PBE0 and HISS, and in none in r²SCAN or HSE06. With no bar set, H⁻'s filled level there (at the 50 or so sites where it stood out from the valence band) was on average 27% shallower in HSE06 than a measured state that grows with H but may be OH's, and 3 to 6% deeper in HISS and DD-PBE0. Five of hydrogen's harmonic wavenumbers in crystalline ZnO and In₂O₃ were 5.3% from measured ones in r²SCAN (root mean square, with the stretches' anharmonicity taken out), which just misses our bar of 5%. HSE06's gap of amorphous InGaZnO₄ is 21% under measured ones, and DD-PBE0's and HISS's are 8 to 9% over."], "members": [{"member": "In:Ga:Zn = 1:3:2, cooled at 10 K/ps", "note": "Over 30 of 32 sites, with a standard error of about 0.04.", "r²SCAN": 1.03, "HSE06": 0.88, "DD-PBE0": 0.4, "HISS": 0.56, "HSE06, relaxed": 0.84}, {"member": "In:Ga:Zn = 1:3:6, cooled at 10 K/ps", "note": "Over 32 of 32 sites, with a standard error of about 0.06.", "r²SCAN": 0.91, "HSE06": 0.73, "DD-PBE0": 0.27, "HISS": 0.36, "HSE06, relaxed": 0.71}], "agreement": {"margin": 0.09, "all methods": {"on_each_member's_sign": {"agree": 2, "disagree": 0}, "on_each_pair's_order": {"agree": 1, "disagree": 0}}, "HSE06 against r²SCAN": {"on_each_member's_sign": {"agree": 2, "disagree": 0}, "on_each_pair's_order": {"agree": 1, "disagree": 0}, "mean_difference": -0.165, "mean_absolute_difference_as_percent_of_the_mean_size": 17.0, "mean_absolute_difference_in_changes_between_members_as_percent_of_their_mean_size": 25.0}, "DD-PBE0 against r²SCAN": {"on_each_member's_sign": {"agree": 2, "disagree": 0}, "on_each_pair's_order": {"agree": 1, "disagree": 0}, "mean_difference": -0.635, "mean_absolute_difference_as_percent_of_the_mean_size": 65.5, "mean_absolute_difference_in_changes_between_members_as_percent_of_their_mean_size": 8.3}, "HISS against r²SCAN": {"on_each_member's_sign": {"agree": 2, "disagree": 0}, "on_each_pair's_order": {"agree": 1, "disagree": 0}, "mean_difference": -0.51, "mean_absolute_difference_as_percent_of_the_mean_size": 52.6, "mean_absolute_difference_in_changes_between_members_as_percent_of_their_mean_size": 66.7}, "HSE06, relaxed against r²SCAN": {"on_each_member's_sign": {"agree": 2, "disagree": 0}, "on_each_pair's_order": {"agree": 1, "disagree": 0}, "mean_difference": -0.195, "mean_absolute_difference_as_percent_of_the_mean_size": 20.1, "mean_absolute_difference_in_changes_between_members_as_percent_of_their_mean_size": 8.3}}}, {"quantity": "the mean over sites of the energy at charge −1 of the hydroxyl beside trapped electrons, over H⁻'s, in eV", "methods_and_checks": ["Plane-wave PAW DFT, in periodic amorphous cells of about 72 metal atoms that a learned potential quenched and r²SCAN relaxed. r²SCAN found the structures, and the hybrids are single points there. DD-PBE0 has 1/ε∞ of exact exchange, and HISS is a double range-separated hybrid. \"HSE06, relaxed\" is no single point, but has each structure converged again in HSE06. At each charge DFT relaxed starting structures about the site, and for a full shell that stayed there a learned potential proposed more. The lowest form at the site was taken, which needn't be the lowest in the cell. Where hops were searched, it then settled, step by step, into any lower minimum that it reaches with its electrons kept, either over less than 0.2 eV or, if that minimum is no hop away, by a way no higher than its lowest hop. Values are for the settled form unless they say otherwise. H was searched throughout one sphere, of radius 3.5 Å about an O, so its forms lie at different places. At +1 it's a hydroxyl. At −1 it was searched as H⁻ on metal, and separately as a hydroxyl beside two electrons that metals trap within 4.2 Å of the H, and a level takes the lower of those in each method unless it says otherwise. That second search mostly began by drawing two metals together as the O between them made way. It had no learned potential, hops or settling, so how fast its form arises is unknown, and charge 0 wasn't started from it. A formation energy has the Fermi level at the conduction edge, counts O from ½O₂ and H from ½H₂ at rest, and has Kumagai and Oba's correction for a charge's images. A level (q/q′) is the Fermi level at which those charges tie. Levels are counted from the same method's conduction edge in the perfect cell, with its atoms at rest, so a negative one is in the gap and a positive one in the band. A site that has no such form, as one that traps nothing, has no value. Two sites of a cell that give the same values, as where they lead to one form, count once. The methods share their sites, so they can agree on a difference that is only the sites' scatter, and the margin is only about one standard error of a difference. From each method's conduction edge, 29 levels lay on average 0.57 eV higher in r²SCAN than in the RPA with G₀W₀'s edge, and 0.40 higher in HSE06 (19 and 14% of G₀W₀'s gap). DD-PBE0's and HISS's differed from the RPA's by 2 and 5% of it (root mean squares), though their gaps are 17% wider. In a larger sample r²SCAN's offset from the RPA was about 60% greater in Ga₂O₃ than in In-rich films, and HSE06's 35% (from seven and eight levels), so both probably understate a fall in levels with Ga. Shallow forms may ionise in a larger cell, and are commonest in films with little Ga. We found no measured thermodynamic level or formation energy of this defect in an amorphous film, so those and their trends with composition are unchecked. r²SCAN and HSE06 make H a shallow donor in crystalline ZnO, In₂O₃ and β-Ga₂O₃, as H or muonium is observed to be, while DD-PBE0 and HISS put its (+1/−1) level 0.3 eV under β-Ga₂O₃'s conduction edge. In dense amorphous InGaZnO₄ each method makes the lowest H⁺ stabler than the lowest H⁻ up to the conduction edge, in all eight cells, and in HSE06 no neutral atom was stable at any of 58 sites, as measured carriers and muons imply. A hydroxyl beside two trapped electrons, which was searched after that check, is stabler than the cell's lowest H⁺ at the edge in one of them in DD-PBE0 and HISS, and in none in r²SCAN or HSE06. With no bar set, H⁻'s filled level there (at the 50 or so sites where it stood out from the valence band) was on average 27% shallower in HSE06 than a measured state that grows with H but may be OH's, and 3 to 6% deeper in HISS and DD-PBE0. Five of hydrogen's harmonic wavenumbers in crystalline ZnO and In₂O₃ were 5.3% from measured ones in r²SCAN (root mean square, with the stretches' anharmonicity taken out), which just misses our bar of 5%. HSE06's gap of amorphous InGaZnO₄ is 21% under measured ones, and DD-PBE0's and HISS's are 8 to 9% over."], "members": [{"member": "In:Ga:Zn = 1:3:2, cooled at 10 K/ps", "note": "Over 30 of 32 sites, with a standard error of about 0.06. At 4 of those 30 sites it rests on a form that is shallow in r²SCAN, with a filled level over the conduction edge or within 0.3 eV of it, and half or more of such forms ionised in a larger cell.", "r²SCAN": -0.37, "HSE06": -0.43, "DD-PBE0": -0.39, "HISS": -0.3, "HSE06, relaxed": -0.43}, {"member": "In:Ga:Zn = 1:3:6, cooled at 10 K/ps", "note": "Over 32 of 32 sites, with a standard error of about 0.08. At 10 of those 32 sites it rests on a form that is shallow in r²SCAN, with a filled level over the conduction edge or within 0.3 eV of it, and half or more of such forms ionised in a larger cell.", "r²SCAN": -0.3, "HSE06": -0.33, "DD-PBE0": -0.29, "HISS": -0.18, "HSE06, relaxed": -0.34}], "agreement": {"margin": 0.11, "all methods": {"on_each_member's_sign": {"agree": 2, "disagree": 0}, "on_each_pair's_order": {"agree": 0, "disagree": 0, "too_close_to_tell": 1}}, "HSE06 against r²SCAN": {"on_each_member's_sign": {"agree": 2, "disagree": 0}, "on_each_pair's_order": {"agree": 0, "disagree": 0, "too_close_to_tell": 1}, "mean_difference": -0.045, "mean_absolute_difference_as_percent_of_the_mean_size": 13.4, "mean_absolute_difference_in_changes_between_members_as_percent_of_their_mean_size": null}, "DD-PBE0 against r²SCAN": {"on_each_member's_sign": {"agree": 2, "disagree": 0}, "on_each_pair's_order": {"agree": 0, "disagree": 0, "too_close_to_tell": 1}, "mean_difference": -0.005, "mean_absolute_difference_as_percent_of_the_mean_size": 4.5, "mean_absolute_difference_in_changes_between_members_as_percent_of_their_mean_size": null}, "HISS against r²SCAN": {"on_each_member's_sign": {"agree": 2, "disagree": 0}, "on_each_pair's_order": {"agree": 0, "disagree": 0, "too_close_to_tell": 1}, "mean_difference": 0.095, "mean_absolute_difference_as_percent_of_the_mean_size": 28.4, "mean_absolute_difference_in_changes_between_members_as_percent_of_their_mean_size": null}, "HSE06, relaxed against r²SCAN": {"on_each_member's_sign": {"agree": 2, "disagree": 0}, "on_each_pair's_order": {"agree": 0, "disagree": 0, "too_close_to_tell": 1}, "mean_difference": -0.05, "mean_absolute_difference_as_percent_of_the_mean_size": 14.9, "mean_absolute_difference_in_changes_between_members_as_percent_of_their_mean_size": null}}}, {"quantity": "the mean over sites of the barrier of the lowest hop found at charge +1 (the proton moves to another O), in eV", "methods_and_checks": ["Plane-wave PAW DFT, in periodic amorphous cells of about 72 metal atoms that a learned potential quenched and r²SCAN relaxed. r²SCAN found the structures, and the hybrids are single points there. DD-PBE0 has 1/ε∞ of exact exchange, and HISS is a double range-separated hybrid. \"HSE06, relaxed\" is no single point, but has each structure converged again in HSE06. At each charge DFT relaxed starting structures about the site, and for a full shell that stayed there a learned potential proposed more. The lowest form at the site was taken, which needn't be the lowest in the cell. Where hops were searched, it then settled, step by step, into any lower minimum that it reaches with its electrons kept, either over less than 0.2 eV or, if that minimum is no hop away, by a way no higher than its lowest hop. Values are for the settled form unless they say otherwise. H was searched throughout one sphere, of radius 3.5 Å about an O, so its forms lie at different places. At +1 it's a hydroxyl. At −1 it was searched as H⁻ on metal, and separately as a hydroxyl beside two electrons that metals trap within 4.2 Å of the H, and a level takes the lower of those in each method unless it says otherwise. That second search mostly began by drawing two metals together as the O between them made way. It had no learned potential, hops or settling, so how fast its form arises is unknown, and charge 0 wasn't started from it. A hop moves an O or H by over 1.5 Å to another site, or changes what an H is bonded to. It keeps any trapped electrons at every minimum and saddle on its way, and in r²SCAN has a barrier back of at least 0.15 eV. Its barrier is r²SCAN's highest saddle over the start, with no zero-point energy or correction for images. Where it has several, those within 0.1 eV of that one were tested too, and some lower ones, as where its prefactor is large. Its rate adds the waiting time over any of them that lengthens the wait by a quarter or more in some method. An untested one may still be the slowest. A rate is along that one way, and counts no time in any minimum but the start. A hop's end may fall further. A single hop may be undone, so these aren't the activation energies of diffusion. A hop is a site's lowest of its sort in r²SCAN, even where the defect would sooner ionise. A site has no value where none of that sort was converged, and may have none where its search suggests a lower one, so those that have one needn't be typical. Nor has it one in a method in which the hop is shallow, with a filled level at its start or a counted saddle over the conduction edge or within 0.3 eV of it. Two sites of a cell that give the same values, as where they lead to one form, count once. The methods share their sites, so they can agree on a difference that is only the sites' scatter, and the margin is only about one standard error of a difference. Against the RPA at the same structures, 36 barriers of defects with H were on average 12% lower in r²SCAN, and 7 to 8% in HSE06 and DD-PBE0, while HISS's scattered by 12%. For 24 of bare vacancies, the root mean square difference was 5% in HSE06 and DD-PBE0, 10% in r²SCAN and 14% in HISS. Converged again in cells eight times as large, in r²SCAN at the lower cutoff, 61 barriers moved by 0.10 eV (root mean square; 12% of their mean), and most where the defect rearranges the film widely. Nine more had saddles whose filled level lay over r²SCAN's conduction edge or within 0.3 eV of it, and at least four of those ionised. Even with their electrons kept at the defect, the nine fell by 25% on average (17% in HSE06 at those structures), and two by over 75%. We found no measurement of single hops in a film, or of H⁻'s, so only H⁺'s long-range diffusion was tested. For H⁺ in crystalline In₂O₃, HSE06's diffusivity at 450 °C was 6 times the measured one, within our bar of 30 times, but its activation energy was 44% (0.21 eV) too high, which misses our bar of 25%. In amorphous InGaZnO₄, HSE06's diffusivity (a geometric mean of eight cells) was off from four measured ones by a factor of 12 (from the logarithms' root mean square), within the bar of 30, being about 12 times too low at 100 °C and 19 times too high at 400. Its activation energy was 54% (0.44 eV) over the slope through those four, which misses the bar of 25%, and the other methods' were 46 to 68% over. The search was widened after the first comparison, in which HSE06 had a factor of 14 and 61%. The four are from one study, by way of a later paper's figure, of films rich in H whose ratio we took to be 1:1:1, and don't lie on one line: deuterium's slope up to 200 °C is 0.89 eV, and H's from 300 °C is 1.29. In crystalline ZnO, where we set no bar as measured slopes disagree, HSE06's diffusivity at 300 °C was about 85 times two measured ones, which traps may lower. Models of films' anneals and transistors' drift that were built on like calculations have missed their tests against measurements."], "members": [{"member": "In:Ga:Zn = 1:3:2, cooled at 10 K/ps", "note": "Over 31 of 32 sites, with a standard error of about 0.04.", "r²SCAN": 0.68, "HSE06": 0.7, "DD-PBE0": 0.72, "HISS": 0.76, "HSE06, relaxed": 0.7}, {"member": "In:Ga:Zn = 1:3:6, cooled at 10 K/ps", "note": "Over 29 of 32 sites, with a standard error of about 0.04.", "r²SCAN": 0.68, "HSE06": 0.72, "DD-PBE0": 0.74, "HISS": 0.8, "HSE06, relaxed": 0.72}], "agreement": {"margin": 0.06, "all methods": {"on_each_member's_sign": {"agree": 2, "disagree": 0}, "on_each_pair's_order": {"agree": 0, "disagree": 0, "too_close_to_tell": 1}}, "HSE06 against r²SCAN": {"on_each_member's_sign": {"agree": 2, "disagree": 0}, "on_each_pair's_order": {"agree": 0, "disagree": 0, "too_close_to_tell": 1}, "mean_difference": 0.03, "mean_absolute_difference_as_percent_of_the_mean_size": 4.4, "mean_absolute_difference_in_changes_between_members_as_percent_of_their_mean_size": null}, "DD-PBE0 against r²SCAN": {"on_each_member's_sign": {"agree": 2, "disagree": 0}, "on_each_pair's_order": {"agree": 0, "disagree": 0, "too_close_to_tell": 1}, "mean_difference": 0.05, "mean_absolute_difference_as_percent_of_the_mean_size": 7.4, "mean_absolute_difference_in_changes_between_members_as_percent_of_their_mean_size": null}, "HISS against r²SCAN": {"on_each_member's_sign": {"agree": 2, "disagree": 0}, "on_each_pair's_order": {"agree": 0, "disagree": 0, "too_close_to_tell": 1}, "mean_difference": 0.1, "mean_absolute_difference_as_percent_of_the_mean_size": 14.7, "mean_absolute_difference_in_changes_between_members_as_percent_of_their_mean_size": null}, "HSE06, relaxed against r²SCAN": {"on_each_member's_sign": {"agree": 2, "disagree": 0}, "on_each_pair's_order": {"agree": 0, "disagree": 0, "too_close_to_tell": 1}, "mean_difference": 0.03, "mean_absolute_difference_as_percent_of_the_mean_size": 4.4, "mean_absolute_difference_in_changes_between_members_as_percent_of_their_mean_size": null}}}, {"quantity": "the mean over sites of log10 of the rate per second of the lowest hop found at charge +1 (the proton moves to another O), at 400 °C", "methods_and_checks": ["Plane-wave PAW DFT, in periodic amorphous cells of about 72 metal atoms that a learned potential quenched and r²SCAN relaxed. r²SCAN found the structures, and the hybrids are single points there. DD-PBE0 has 1/ε∞ of exact exchange, and HISS is a double range-separated hybrid. \"HSE06, relaxed\" is no single point, but has each structure converged again in HSE06. At each charge DFT relaxed starting structures about the site, and for a full shell that stayed there a learned potential proposed more. The lowest form at the site was taken, which needn't be the lowest in the cell. Where hops were searched, it then settled, step by step, into any lower minimum that it reaches with its electrons kept, either over less than 0.2 eV or, if that minimum is no hop away, by a way no higher than its lowest hop. Values are for the settled form unless they say otherwise. H was searched throughout one sphere, of radius 3.5 Å about an O, so its forms lie at different places. At +1 it's a hydroxyl. At −1 it was searched as H⁻ on metal, and separately as a hydroxyl beside two electrons that metals trap within 4.2 Å of the H, and a level takes the lower of those in each method unless it says otherwise. That second search mostly began by drawing two metals together as the O between them made way. It had no learned potential, hops or settling, so how fast its form arises is unknown, and charge 0 wasn't started from it. A hop moves an O or H by over 1.5 Å to another site, or changes what an H is bonded to. It keeps any trapped electrons at every minimum and saddle on its way, and in r²SCAN has a barrier back of at least 0.15 eV. Its barrier is r²SCAN's highest saddle over the start, with no zero-point energy or correction for images. Where it has several, those within 0.1 eV of that one were tested too, and some lower ones, as where its prefactor is large. Its rate adds the waiting time over any of them that lengthens the wait by a quarter or more in some method. An untested one may still be the slowest. A rate is along that one way, and counts no time in any minimum but the start. A hop's end may fall further. A single hop may be undone, so these aren't the activation energies of diffusion. A hop is a site's lowest of its sort in r²SCAN, even where the defect would sooner ionise. A site has no value where none of that sort was converged, and may have none where its search suggests a lower one, so those that have one needn't be typical. Nor has it one in a method in which the hop is shallow, with a filled level at its start or a counted saddle over the conduction edge or within 0.3 eV of it. Rates are from harmonic transition-state theory with quantum modes and no thermal expansion, times Skodje and Truhlar's tunnelling factor for a parabolic barrier. A prefactor is one saddle's rate divided by exp(−barrier/kT), so it includes the zero-point energy, which the barrier leaves out. Every method's rate has r²SCAN's prefactor, in which any other mode within 15 cm⁻¹ of zero counts as 15. Two sites of a cell that give the same values, as where they lead to one form, count once. The methods share their sites, so they can agree on a difference that is only the sites' scatter, and the margin is only about one standard error of a difference. Against the RPA at the same structures, 36 barriers of defects with H were on average 12% lower in r²SCAN, and 7 to 8% in HSE06 and DD-PBE0, while HISS's scattered by 12%. For 24 of bare vacancies, the root mean square difference was 5% in HSE06 and DD-PBE0, 10% in r²SCAN and 14% in HISS. Converged again in cells eight times as large, in r²SCAN at the lower cutoff, 61 barriers moved by 0.10 eV (root mean square; 12% of their mean), and most where the defect rearranges the film widely. Nine more had saddles whose filled level lay over r²SCAN's conduction edge or within 0.3 eV of it, and at least four of those ionised. Even with their electrons kept at the defect, the nine fell by 25% on average (17% in HSE06 at those structures), and two by over 75%. We found no measurement of single hops in a film, or of H⁻'s, so only H⁺'s long-range diffusion was tested. For H⁺ in crystalline In₂O₃, HSE06's diffusivity at 450 °C was 6 times the measured one, within our bar of 30 times, but its activation energy was 44% (0.21 eV) too high, which misses our bar of 25%. In amorphous InGaZnO₄, HSE06's diffusivity (a geometric mean of eight cells) was off from four measured ones by a factor of 12 (from the logarithms' root mean square), within the bar of 30, being about 12 times too low at 100 °C and 19 times too high at 400. Its activation energy was 54% (0.44 eV) over the slope through those four, which misses the bar of 25%, and the other methods' were 46 to 68% over. The search was widened after the first comparison, in which HSE06 had a factor of 14 and 61%. The four are from one study, by way of a later paper's figure, of films rich in H whose ratio we took to be 1:1:1, and don't lie on one line: deuterium's slope up to 200 °C is 0.89 eV, and H's from 300 °C is 1.29. In crystalline ZnO, where we set no bar as measured slopes disagree, HSE06's diffusivity at 300 °C was about 85 times two measured ones, which traps may lower. Models of films' anneals and transistors' drift that were built on like calculations have missed their tests against measurements."], "members": [{"member": "In:Ga:Zn = 1:3:2, cooled at 10 K/ps", "note": "Over 30 of 32 sites, with a standard error of about 0.34.", "r²SCAN": 8.1, "HSE06": 8.0, "DD-PBE0": 7.9, "HISS": 7.6, "HSE06, relaxed": 7.9}, {"member": "In:Ga:Zn = 1:3:6, cooled at 10 K/ps", "note": "Over 28 of 32 sites, with a standard error of about 0.33.", "r²SCAN": 8.6, "HSE06": 8.3, "DD-PBE0": 8.2, "HISS": 7.7, "HSE06, relaxed": 8.3}], "agreement": {"margin": 0.48, "all methods": {"on_each_member's_sign": {"agree": 2, "disagree": 0}, "on_each_pair's_order": {"agree": 0, "disagree": 0, "too_close_to_tell": 1}}, "HSE06 against r²SCAN": {"on_each_member's_sign": {"agree": 2, "disagree": 0}, "on_each_pair's_order": {"agree": 0, "disagree": 0, "too_close_to_tell": 1}, "mean_difference": -0.2, "mean_absolute_difference_as_percent_of_the_mean_size": 2.4, "mean_absolute_difference_in_changes_between_members_as_percent_of_their_mean_size": 40.0}, "DD-PBE0 against r²SCAN": {"on_each_member's_sign": {"agree": 2, "disagree": 0}, "on_each_pair's_order": {"agree": 0, "disagree": 0, "too_close_to_tell": 1}, "mean_difference": -0.3, "mean_absolute_difference_as_percent_of_the_mean_size": 3.6, "mean_absolute_difference_in_changes_between_members_as_percent_of_their_mean_size": 40.0}, "HISS against r²SCAN": {"on_each_member's_sign": {"agree": 2, "disagree": 0}, "on_each_pair's_order": {"agree": 0, "disagree": 0, "too_close_to_tell": 1}, "mean_difference": -0.7, "mean_absolute_difference_as_percent_of_the_mean_size": 8.4, "mean_absolute_difference_in_changes_between_members_as_percent_of_their_mean_size": 80.0}, "HSE06, relaxed against r²SCAN": {"on_each_member's_sign": {"agree": 2, "disagree": 0}, "on_each_pair's_order": {"agree": 0, "disagree": 0, "too_close_to_tell": 1}, "mean_difference": -0.25, "mean_absolute_difference_as_percent_of_the_mean_size": 3.0, "mean_absolute_difference_in_changes_between_members_as_percent_of_their_mean_size": 20.0}}}, {"quantity": "the mean over sites of the barrier of the lowest hop found at charge −1 (from H on metal to a hydroxyl), in eV", "methods_and_checks": ["Plane-wave PAW DFT, in periodic amorphous cells of about 72 metal atoms that a learned potential quenched and r²SCAN relaxed. r²SCAN found the structures, and the hybrids are single points there. DD-PBE0 has 1/ε∞ of exact exchange, and HISS is a double range-separated hybrid. \"HSE06, relaxed\" is no single point, but has each structure converged again in HSE06. At each charge DFT relaxed starting structures about the site, and for a full shell that stayed there a learned potential proposed more. The lowest form at the site was taken, which needn't be the lowest in the cell. Where hops were searched, it then settled, step by step, into any lower minimum that it reaches with its electrons kept, either over less than 0.2 eV or, if that minimum is no hop away, by a way no higher than its lowest hop. Values are for the settled form unless they say otherwise. H was searched throughout one sphere, of radius 3.5 Å about an O, so its forms lie at different places. At +1 it's a hydroxyl. At −1 it was searched as H⁻ on metal, and separately as a hydroxyl beside two electrons that metals trap within 4.2 Å of the H, and a level takes the lower of those in each method unless it says otherwise. That second search mostly began by drawing two metals together as the O between them made way. It had no learned potential, hops or settling, so how fast its form arises is unknown, and charge 0 wasn't started from it. A hop moves an O or H by over 1.5 Å to another site, or changes what an H is bonded to. It keeps any trapped electrons at every minimum and saddle on its way, and in r²SCAN has a barrier back of at least 0.15 eV. Its barrier is r²SCAN's highest saddle over the start, with no zero-point energy or correction for images. Where it has several, those within 0.1 eV of that one were tested too, and some lower ones, as where its prefactor is large. Its rate adds the waiting time over any of them that lengthens the wait by a quarter or more in some method. An untested one may still be the slowest. A rate is along that one way, and counts no time in any minimum but the start. A hop's end may fall further. A single hop may be undone, so these aren't the activation energies of diffusion. A hop is a site's lowest of its sort in r²SCAN, even where the defect would sooner ionise. A site has no value where none of that sort was converged, and may have none where its search suggests a lower one, so those that have one needn't be typical. Nor has it one in a method in which the hop is shallow, with a filled level at its start or a counted saddle over the conduction edge or within 0.3 eV of it. Two sites of a cell that give the same values, as where they lead to one form, count once. The methods share their sites, so they can agree on a difference that is only the sites' scatter, and the margin is only about one standard error of a difference. Against the RPA at the same structures, 36 barriers of defects with H were on average 12% lower in r²SCAN, and 7 to 8% in HSE06 and DD-PBE0, while HISS's scattered by 12%. For 24 of bare vacancies, the root mean square difference was 5% in HSE06 and DD-PBE0, 10% in r²SCAN and 14% in HISS. Converged again in cells eight times as large, in r²SCAN at the lower cutoff, 61 barriers moved by 0.10 eV (root mean square; 12% of their mean), and most where the defect rearranges the film widely. Nine more had saddles whose filled level lay over r²SCAN's conduction edge or within 0.3 eV of it, and at least four of those ionised. Even with their electrons kept at the defect, the nine fell by 25% on average (17% in HSE06 at those structures), and two by over 75%. We found no measurement of single hops in a film, or of H⁻'s, so only H⁺'s long-range diffusion was tested. For H⁺ in crystalline In₂O₃, HSE06's diffusivity at 450 °C was 6 times the measured one, within our bar of 30 times, but its activation energy was 44% (0.21 eV) too high, which misses our bar of 25%. In amorphous InGaZnO₄, HSE06's diffusivity (a geometric mean of eight cells) was off from four measured ones by a factor of 12 (from the logarithms' root mean square), within the bar of 30, being about 12 times too low at 100 °C and 19 times too high at 400. Its activation energy was 54% (0.44 eV) over the slope through those four, which misses the bar of 25%, and the other methods' were 46 to 68% over. The search was widened after the first comparison, in which HSE06 had a factor of 14 and 61%. The four are from one study, by way of a later paper's figure, of films rich in H whose ratio we took to be 1:1:1, and don't lie on one line: deuterium's slope up to 200 °C is 0.89 eV, and H's from 300 °C is 1.29. In crystalline ZnO, where we set no bar as measured slopes disagree, HSE06's diffusivity at 300 °C was about 85 times two measured ones, which traps may lower. Models of films' anneals and transistors' drift that were built on like calculations have missed their tests against measurements."], "members": [{"member": "In:Ga:Zn = 1:3:2, cooled at 10 K/ps", "note": "Over 19 of 32 sites, with a standard error of about 0.07. In r²SCAN the defect would probably ionise first at 1 of them, and the hop is shallow at 7 of them, where a larger cell would probably lower its barrier.", "HSE06": 1.04, "DD-PBE0": 1.09, "HISS": 1.2, "HSE06, relaxed": 1.05}, {"member": "In:Ga:Zn = 1:3:6, cooled at 10 K/ps", "note": "Over 16 of 32 sites, with a standard error of about 0.08. In r²SCAN the hop is shallow at 8 of them, where a larger cell would probably lower its barrier.", "HSE06": 1.25, "DD-PBE0": 1.31, "HISS": 1.47, "HSE06, relaxed": 1.25}], "agreement": {"margin": 0.12, "all methods": {"on_each_member's_sign": {"agree": 2, "disagree": 0}, "on_each_pair's_order": {"agree": 1, "disagree": 0}}, "DD-PBE0 against HSE06": {"on_each_member's_sign": {"agree": 2, "disagree": 0}, "on_each_pair's_order": {"agree": 1, "disagree": 0}, "mean_difference": 0.055, "mean_absolute_difference_as_percent_of_the_mean_size": 4.8, "mean_absolute_difference_in_changes_between_members_as_percent_of_their_mean_size": 4.8}, "HISS against HSE06": {"on_each_member's_sign": {"agree": 2, "disagree": 0}, "on_each_pair's_order": {"agree": 1, "disagree": 0}, "mean_difference": 0.19, "mean_absolute_difference_as_percent_of_the_mean_size": 16.6, "mean_absolute_difference_in_changes_between_members_as_percent_of_their_mean_size": 28.6}, "HSE06, relaxed against HSE06": {"on_each_member's_sign": {"agree": 2, "disagree": 0}, "on_each_pair's_order": {"agree": 1, "disagree": 0}, "mean_difference": 0.005, "mean_absolute_difference_as_percent_of_the_mean_size": 0.4, "mean_absolute_difference_in_changes_between_members_as_percent_of_their_mean_size": 4.8}}}, {"quantity": "the mean over sites of log10 of the rate per second of the lowest hop found at charge −1 (from H on metal to a hydroxyl), at 400 °C", "methods_and_checks": ["Plane-wave PAW DFT, in periodic amorphous cells of about 72 metal atoms that a learned potential quenched and r²SCAN relaxed. r²SCAN found the structures, and the hybrids are single points there. DD-PBE0 has 1/ε∞ of exact exchange, and HISS is a double range-separated hybrid. \"HSE06, relaxed\" is no single point, but has each structure converged again in HSE06. At each charge DFT relaxed starting structures about the site, and for a full shell that stayed there a learned potential proposed more. The lowest form at the site was taken, which needn't be the lowest in the cell. Where hops were searched, it then settled, step by step, into any lower minimum that it reaches with its electrons kept, either over less than 0.2 eV or, if that minimum is no hop away, by a way no higher than its lowest hop. Values are for the settled form unless they say otherwise. H was searched throughout one sphere, of radius 3.5 Å about an O, so its forms lie at different places. At +1 it's a hydroxyl. At −1 it was searched as H⁻ on metal, and separately as a hydroxyl beside two electrons that metals trap within 4.2 Å of the H, and a level takes the lower of those in each method unless it says otherwise. That second search mostly began by drawing two metals together as the O between them made way. It had no learned potential, hops or settling, so how fast its form arises is unknown, and charge 0 wasn't started from it. A hop moves an O or H by over 1.5 Å to another site, or changes what an H is bonded to. It keeps any trapped electrons at every minimum and saddle on its way, and in r²SCAN has a barrier back of at least 0.15 eV. Its barrier is r²SCAN's highest saddle over the start, with no zero-point energy or correction for images. Where it has several, those within 0.1 eV of that one were tested too, and some lower ones, as where its prefactor is large. Its rate adds the waiting time over any of them that lengthens the wait by a quarter or more in some method. An untested one may still be the slowest. A rate is along that one way, and counts no time in any minimum but the start. A hop's end may fall further. A single hop may be undone, so these aren't the activation energies of diffusion. A hop is a site's lowest of its sort in r²SCAN, even where the defect would sooner ionise. A site has no value where none of that sort was converged, and may have none where its search suggests a lower one, so those that have one needn't be typical. Nor has it one in a method in which the hop is shallow, with a filled level at its start or a counted saddle over the conduction edge or within 0.3 eV of it. Rates are from harmonic transition-state theory with quantum modes and no thermal expansion, times Skodje and Truhlar's tunnelling factor for a parabolic barrier. A prefactor is one saddle's rate divided by exp(−barrier/kT), so it includes the zero-point energy, which the barrier leaves out. Every method's rate has r²SCAN's prefactor, in which any other mode within 15 cm⁻¹ of zero counts as 15. Two sites of a cell that give the same values, as where they lead to one form, count once. The methods share their sites, so they can agree on a difference that is only the sites' scatter, and the margin is only about one standard error of a difference. Against the RPA at the same structures, 36 barriers of defects with H were on average 12% lower in r²SCAN, and 7 to 8% in HSE06 and DD-PBE0, while HISS's scattered by 12%. For 24 of bare vacancies, the root mean square difference was 5% in HSE06 and DD-PBE0, 10% in r²SCAN and 14% in HISS. Converged again in cells eight times as large, in r²SCAN at the lower cutoff, 61 barriers moved by 0.10 eV (root mean square; 12% of their mean), and most where the defect rearranges the film widely. Nine more had saddles whose filled level lay over r²SCAN's conduction edge or within 0.3 eV of it, and at least four of those ionised. Even with their electrons kept at the defect, the nine fell by 25% on average (17% in HSE06 at those structures), and two by over 75%. We found no measurement of single hops in a film, or of H⁻'s, so only H⁺'s long-range diffusion was tested. For H⁺ in crystalline In₂O₃, HSE06's diffusivity at 450 °C was 6 times the measured one, within our bar of 30 times, but its activation energy was 44% (0.21 eV) too high, which misses our bar of 25%. In amorphous InGaZnO₄, HSE06's diffusivity (a geometric mean of eight cells) was off from four measured ones by a factor of 12 (from the logarithms' root mean square), within the bar of 30, being about 12 times too low at 100 °C and 19 times too high at 400. Its activation energy was 54% (0.44 eV) over the slope through those four, which misses the bar of 25%, and the other methods' were 46 to 68% over. The search was widened after the first comparison, in which HSE06 had a factor of 14 and 61%. The four are from one study, by way of a later paper's figure, of films rich in H whose ratio we took to be 1:1:1, and don't lie on one line: deuterium's slope up to 200 °C is 0.89 eV, and H's from 300 °C is 1.29. In crystalline ZnO, where we set no bar as measured slopes disagree, HSE06's diffusivity at 300 °C was about 85 times two measured ones, which traps may lower. Models of films' anneals and transistors' drift that were built on like calculations have missed their tests against measurements."], "members": [{"member": "In:Ga:Zn = 1:3:2, cooled at 10 K/ps", "note": "Over 19 of 32 sites, with a standard error of about 0.52. In r²SCAN the defect would probably ionise first at 1 of them, and the hop is shallow at 7 of them, where a larger cell would probably lower its barrier.", "HSE06": 5.7, "DD-PBE0": 5.4, "HISS": 4.5, "HSE06, relaxed": 5.6}, {"member": "In:Ga:Zn = 1:3:6, cooled at 10 K/ps", "note": "Over 15 of 32 sites, with a standard error of about 0.60. In r²SCAN the hop is shallow at 7 of them, where a larger cell would probably lower its barrier.", "HSE06": 4.6, "DD-PBE0": 4.2, "HISS": 3.0, "HSE06, relaxed": 4.6}], "agreement": {"margin": 0.85, "all methods": {"on_each_member's_sign": {"agree": 2, "disagree": 0}, "on_each_pair's_order": {"agree": 1, "disagree": 0}}, "DD-PBE0 against HSE06": {"on_each_member's_sign": {"agree": 2, "disagree": 0}, "on_each_pair's_order": {"agree": 1, "disagree": 0}, "mean_difference": -0.35, "mean_absolute_difference_as_percent_of_the_mean_size": 6.8, "mean_absolute_difference_in_changes_between_members_as_percent_of_their_mean_size": 9.1}, "HISS against HSE06": {"on_each_member's_sign": {"agree": 2, "disagree": 0}, "on_each_pair's_order": {"agree": 1, "disagree": 0}, "mean_difference": -1.4, "mean_absolute_difference_as_percent_of_the_mean_size": 27.2, "mean_absolute_difference_in_changes_between_members_as_percent_of_their_mean_size": 36.4}, "HSE06, relaxed against HSE06": {"on_each_member's_sign": {"agree": 2, "disagree": 0}, "on_each_pair's_order": {"agree": 1, "disagree": 0}, "mean_difference": -0.05, "mean_absolute_difference_as_percent_of_the_mean_size": 1.0, "mean_absolute_difference_in_changes_between_members_as_percent_of_their_mean_size": 9.1}}}, {"quantity": "the mean over sites of the barrier of the lowest hop found at charge −1 (H moves among the metals), in eV", "methods_and_checks": ["Plane-wave PAW DFT, in periodic amorphous cells of about 72 metal atoms that a learned potential quenched and r²SCAN relaxed. r²SCAN found the structures, and the hybrids are single points there. DD-PBE0 has 1/ε∞ of exact exchange, and HISS is a double range-separated hybrid. \"HSE06, relaxed\" is no single point, but has each structure converged again in HSE06. At each charge DFT relaxed starting structures about the site, and for a full shell that stayed there a learned potential proposed more. The lowest form at the site was taken, which needn't be the lowest in the cell. Where hops were searched, it then settled, step by step, into any lower minimum that it reaches with its electrons kept, either over less than 0.2 eV or, if that minimum is no hop away, by a way no higher than its lowest hop. Values are for the settled form unless they say otherwise. H was searched throughout one sphere, of radius 3.5 Å about an O, so its forms lie at different places. At +1 it's a hydroxyl. At −1 it was searched as H⁻ on metal, and separately as a hydroxyl beside two electrons that metals trap within 4.2 Å of the H, and a level takes the lower of those in each method unless it says otherwise. That second search mostly began by drawing two metals together as the O between them made way. It had no learned potential, hops or settling, so how fast its form arises is unknown, and charge 0 wasn't started from it. A hop moves an O or H by over 1.5 Å to another site, or changes what an H is bonded to. It keeps any trapped electrons at every minimum and saddle on its way, and in r²SCAN has a barrier back of at least 0.15 eV. Its barrier is r²SCAN's highest saddle over the start, with no zero-point energy or correction for images. Where it has several, those within 0.1 eV of that one were tested too, and some lower ones, as where its prefactor is large. Its rate adds the waiting time over any of them that lengthens the wait by a quarter or more in some method. An untested one may still be the slowest. A rate is along that one way, and counts no time in any minimum but the start. A hop's end may fall further. A single hop may be undone, so these aren't the activation energies of diffusion. A hop is a site's lowest of its sort in r²SCAN, even where the defect would sooner ionise. A site has no value where none of that sort was converged, and may have none where its search suggests a lower one, so those that have one needn't be typical. Nor has it one in a method in which the hop is shallow, with a filled level at its start or a counted saddle over the conduction edge or within 0.3 eV of it. Two sites of a cell that give the same values, as where they lead to one form, count once. The methods share their sites, so they can agree on a difference that is only the sites' scatter, and the margin is only about one standard error of a difference. Against the RPA at the same structures, 36 barriers of defects with H were on average 12% lower in r²SCAN, and 7 to 8% in HSE06 and DD-PBE0, while HISS's scattered by 12%. For 24 of bare vacancies, the root mean square difference was 5% in HSE06 and DD-PBE0, 10% in r²SCAN and 14% in HISS. Converged again in cells eight times as large, in r²SCAN at the lower cutoff, 61 barriers moved by 0.10 eV (root mean square; 12% of their mean), and most where the defect rearranges the film widely. Nine more had saddles whose filled level lay over r²SCAN's conduction edge or within 0.3 eV of it, and at least four of those ionised. Even with their electrons kept at the defect, the nine fell by 25% on average (17% in HSE06 at those structures), and two by over 75%. We found no measurement of single hops in a film, or of H⁻'s, so only H⁺'s long-range diffusion was tested. For H⁺ in crystalline In₂O₃, HSE06's diffusivity at 450 °C was 6 times the measured one, within our bar of 30 times, but its activation energy was 44% (0.21 eV) too high, which misses our bar of 25%. In amorphous InGaZnO₄, HSE06's diffusivity (a geometric mean of eight cells) was off from four measured ones by a factor of 12 (from the logarithms' root mean square), within the bar of 30, being about 12 times too low at 100 °C and 19 times too high at 400. Its activation energy was 54% (0.44 eV) over the slope through those four, which misses the bar of 25%, and the other methods' were 46 to 68% over. The search was widened after the first comparison, in which HSE06 had a factor of 14 and 61%. The four are from one study, by way of a later paper's figure, of films rich in H whose ratio we took to be 1:1:1, and don't lie on one line: deuterium's slope up to 200 °C is 0.89 eV, and H's from 300 °C is 1.29. In crystalline ZnO, where we set no bar as measured slopes disagree, HSE06's diffusivity at 300 °C was about 85 times two measured ones, which traps may lower. Models of films' anneals and transistors' drift that were built on like calculations have missed their tests against measurements."], "members": [{"member": "In:Ga:Zn = 1:3:2, cooled at 10 K/ps", "note": "Over 29 of 32 sites, with a standard error of about 0.05. In r²SCAN the defect would probably ionise first at 1 of them.", "r²SCAN": 0.7, "HSE06": 0.72, "DD-PBE0": 0.73, "HISS": 0.77, "HSE06, relaxed": 0.72}, {"member": "In:Ga:Zn = 1:3:6, cooled at 10 K/ps", "note": "Over 29 of 32 sites, with a standard error of about 0.07. In r²SCAN the defect would probably ionise first at 2 of them.", "r²SCAN": 0.73, "HSE06": 0.76, "DD-PBE0": 0.78, "HISS": 0.84, "HSE06, relaxed": 0.77}], "agreement": {"margin": 0.1, "all methods": {"on_each_member's_sign": {"agree": 2, "disagree": 0}, "on_each_pair's_order": {"agree": 0, "disagree": 0, "too_close_to_tell": 1}}, "HSE06 against r²SCAN": {"on_each_member's_sign": {"agree": 2, "disagree": 0}, "on_each_pair's_order": {"agree": 0, "disagree": 0, "too_close_to_tell": 1}, "mean_difference": 0.025, "mean_absolute_difference_as_percent_of_the_mean_size": 3.5, "mean_absolute_difference_in_changes_between_members_as_percent_of_their_mean_size": null}, "DD-PBE0 against r²SCAN": {"on_each_member's_sign": {"agree": 2, "disagree": 0}, "on_each_pair's_order": {"agree": 0, "disagree": 0, "too_close_to_tell": 1}, "mean_difference": 0.04, "mean_absolute_difference_as_percent_of_the_mean_size": 5.6, "mean_absolute_difference_in_changes_between_members_as_percent_of_their_mean_size": null}, "HISS against r²SCAN": {"on_each_member's_sign": {"agree": 2, "disagree": 0}, "on_each_pair's_order": {"agree": 0, "disagree": 0, "too_close_to_tell": 1}, "mean_difference": 0.09, "mean_absolute_difference_as_percent_of_the_mean_size": 12.6, "mean_absolute_difference_in_changes_between_members_as_percent_of_their_mean_size": null}, "HSE06, relaxed against r²SCAN": {"on_each_member's_sign": {"agree": 2, "disagree": 0}, "on_each_pair's_order": {"agree": 0, "disagree": 0, "too_close_to_tell": 1}, "mean_difference": 0.03, "mean_absolute_difference_as_percent_of_the_mean_size": 4.2, "mean_absolute_difference_in_changes_between_members_as_percent_of_their_mean_size": null}}}, {"quantity": "the mean over sites of log10 of the rate per second of the lowest hop found at charge −1 (H moves among the metals), at 400 °C", "methods_and_checks": ["Plane-wave PAW DFT, in periodic amorphous cells of about 72 metal atoms that a learned potential quenched and r²SCAN relaxed. r²SCAN found the structures, and the hybrids are single points there. DD-PBE0 has 1/ε∞ of exact exchange, and HISS is a double range-separated hybrid. \"HSE06, relaxed\" is no single point, but has each structure converged again in HSE06. At each charge DFT relaxed starting structures about the site, and for a full shell that stayed there a learned potential proposed more. The lowest form at the site was taken, which needn't be the lowest in the cell. Where hops were searched, it then settled, step by step, into any lower minimum that it reaches with its electrons kept, either over less than 0.2 eV or, if that minimum is no hop away, by a way no higher than its lowest hop. Values are for the settled form unless they say otherwise. H was searched throughout one sphere, of radius 3.5 Å about an O, so its forms lie at different places. At +1 it's a hydroxyl. At −1 it was searched as H⁻ on metal, and separately as a hydroxyl beside two electrons that metals trap within 4.2 Å of the H, and a level takes the lower of those in each method unless it says otherwise. That second search mostly began by drawing two metals together as the O between them made way. It had no learned potential, hops or settling, so how fast its form arises is unknown, and charge 0 wasn't started from it. A hop moves an O or H by over 1.5 Å to another site, or changes what an H is bonded to. It keeps any trapped electrons at every minimum and saddle on its way, and in r²SCAN has a barrier back of at least 0.15 eV. Its barrier is r²SCAN's highest saddle over the start, with no zero-point energy or correction for images. Where it has several, those within 0.1 eV of that one were tested too, and some lower ones, as where its prefactor is large. Its rate adds the waiting time over any of them that lengthens the wait by a quarter or more in some method. An untested one may still be the slowest. A rate is along that one way, and counts no time in any minimum but the start. A hop's end may fall further. A single hop may be undone, so these aren't the activation energies of diffusion. A hop is a site's lowest of its sort in r²SCAN, even where the defect would sooner ionise. A site has no value where none of that sort was converged, and may have none where its search suggests a lower one, so those that have one needn't be typical. Nor has it one in a method in which the hop is shallow, with a filled level at its start or a counted saddle over the conduction edge or within 0.3 eV of it. Rates are from harmonic transition-state theory with quantum modes and no thermal expansion, times Skodje and Truhlar's tunnelling factor for a parabolic barrier. A prefactor is one saddle's rate divided by exp(−barrier/kT), so it includes the zero-point energy, which the barrier leaves out. Every method's rate has r²SCAN's prefactor, in which any other mode within 15 cm⁻¹ of zero counts as 15. Two sites of a cell that give the same values, as where they lead to one form, count once. The methods share their sites, so they can agree on a difference that is only the sites' scatter, and the margin is only about one standard error of a difference. Against the RPA at the same structures, 36 barriers of defects with H were on average 12% lower in r²SCAN, and 7 to 8% in HSE06 and DD-PBE0, while HISS's scattered by 12%. For 24 of bare vacancies, the root mean square difference was 5% in HSE06 and DD-PBE0, 10% in r²SCAN and 14% in HISS. Converged again in cells eight times as large, in r²SCAN at the lower cutoff, 61 barriers moved by 0.10 eV (root mean square; 12% of their mean), and most where the defect rearranges the film widely. Nine more had saddles whose filled level lay over r²SCAN's conduction edge or within 0.3 eV of it, and at least four of those ionised. Even with their electrons kept at the defect, the nine fell by 25% on average (17% in HSE06 at those structures), and two by over 75%. We found no measurement of single hops in a film, or of H⁻'s, so only H⁺'s long-range diffusion was tested. For H⁺ in crystalline In₂O₃, HSE06's diffusivity at 450 °C was 6 times the measured one, within our bar of 30 times, but its activation energy was 44% (0.21 eV) too high, which misses our bar of 25%. In amorphous InGaZnO₄, HSE06's diffusivity (a geometric mean of eight cells) was off from four measured ones by a factor of 12 (from the logarithms' root mean square), within the bar of 30, being about 12 times too low at 100 °C and 19 times too high at 400. Its activation energy was 54% (0.44 eV) over the slope through those four, which misses the bar of 25%, and the other methods' were 46 to 68% over. The search was widened after the first comparison, in which HSE06 had a factor of 14 and 61%. The four are from one study, by way of a later paper's figure, of films rich in H whose ratio we took to be 1:1:1, and don't lie on one line: deuterium's slope up to 200 °C is 0.89 eV, and H's from 300 °C is 1.29. In crystalline ZnO, where we set no bar as measured slopes disagree, HSE06's diffusivity at 300 °C was about 85 times two measured ones, which traps may lower. Models of films' anneals and transistors' drift that were built on like calculations have missed their tests against measurements."], "members": [{"member": "In:Ga:Zn = 1:3:2, cooled at 10 K/ps", "note": "Over 29 of 32 sites, with a standard error of about 0.39. In r²SCAN the defect would probably ionise first at 1 of them. At 1 of the 32 sites the hop is too fast for the theory in some method, and the mean takes its formula's rate all the same, up to kT/h.", "r²SCAN": 7.5, "HSE06": 7.4, "DD-PBE0": 7.3, "HISS": 7.0, "HSE06, relaxed": 7.4}, {"member": "In:Ga:Zn = 1:3:6, cooled at 10 K/ps", "note": "Over 29 of 32 sites, with a standard error of about 0.54. In r²SCAN the defect would probably ionise first at 2 of them.", "r²SCAN": 7.7, "HSE06": 7.4, "DD-PBE0": 7.3, "HISS": 6.9, "HSE06, relaxed": 7.4}], "agreement": {"margin": 0.76, "all methods": {"on_each_member's_sign": {"agree": 2, "disagree": 0}, "on_each_pair's_order": {"agree": 0, "disagree": 0, "too_close_to_tell": 1}}, "HSE06 against r²SCAN": {"on_each_member's_sign": {"agree": 2, "disagree": 0}, "on_each_pair's_order": {"agree": 0, "disagree": 0, "too_close_to_tell": 1}, "mean_difference": -0.2, "mean_absolute_difference_as_percent_of_the_mean_size": 2.6, "mean_absolute_difference_in_changes_between_members_as_percent_of_their_mean_size": null}, "DD-PBE0 against r²SCAN": {"on_each_member's_sign": {"agree": 2, "disagree": 0}, "on_each_pair's_order": {"agree": 0, "disagree": 0, "too_close_to_tell": 1}, "mean_difference": -0.3, "mean_absolute_difference_as_percent_of_the_mean_size": 3.9, "mean_absolute_difference_in_changes_between_members_as_percent_of_their_mean_size": null}, "HISS against r²SCAN": {"on_each_member's_sign": {"agree": 2, "disagree": 0}, "on_each_pair's_order": {"agree": 0, "disagree": 0, "too_close_to_tell": 1}, "mean_difference": -0.65, "mean_absolute_difference_as_percent_of_the_mean_size": 8.6, "mean_absolute_difference_in_changes_between_members_as_percent_of_their_mean_size": null}, "HSE06, relaxed against r²SCAN": {"on_each_member's_sign": {"agree": 2, "disagree": 0}, "on_each_pair's_order": {"agree": 0, "disagree": 0, "too_close_to_tell": 1}, "mean_difference": -0.2, "mean_absolute_difference_as_percent_of_the_mean_size": 2.6, "mean_absolute_difference_in_changes_between_members_as_percent_of_their_mean_size": null}}}]}